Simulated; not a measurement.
{"material": "K in Cu at 500 K", "family": "solutes at the grain boundaries of a chip's metals", "design": {"metal": "Cu", "solute": "K", "kelvin": 500}, "subject": "A solute's segregation to high-angle grain boundaries of a metal", "method": "The DFT code: r²SCAN with PAW at 420 eV and Gaussian smearing of 0.2 eV, extrapolated to none, with spin where the host is Ni, and a starting spin on solutes that may keep one. One solute lies in a cube of 108 atoms, or at one of three high-angle boundaries in a periodic bicrystal of 88 to 100. The learned potential PET-OMat (or PET-MAD, for O and F in Ni) picks up to four sites at each, and DFT relaxes them. The boundaries' widths, the harmonic vibrations and the thermal expansion come from such a potential. White and Coghlan's isotherm combines the sites. Each energy is corrected, from DFT's stress, for the strain that the cell would release if the grain could swell or the boundary widen. The boundary's stiffness is the potential's.", "check_against_measurements": {"summary": "Fourteen pairs, eleven in Cu or Ni and one each in Al, Pt and Nb, were compared with tracer diffusion, Auger spectra, microanalysis and boundary energies (among them Divinski and co-workers' on Ag, Bi, Ge and Ni in Cu), whose methods can differ by 0.3 eV, and by 0.9 for Fe in Cu. The change between two solutes, which was tested only in Cu and Ni, was 0.28 eV off, against 0.46 for predicting no change (in Cu alone, 0.27 against 0.34), with 17 of 18 large changes in the right direction, and our values were on average 0.2 eV too strong, and up to 0.5, or 0.7 for Co in Nb, a metal that isn't offered because one of our boundaries in it is unsound. The measured values were about 0.6 of ours, so the error grows with the strength, and none stronger than −1.1 eV was checked outside Fe. In Fe, which isn't offered, ten pairs did worse than predicting no change (0.55 against 0.35). Six more pairs, whose measurements are probably only bounds, came out 0.2 to 0.7 eV stronger than those, and nothing checks a solute in Ag, the deepest site or the added volume. The clean boundaries' energies, which the reports print, failed a check against hot metals (0.92 J/m² in Cu, against 0.63).", "properties": {"free energy of segregation to the boundaries": {"bar": "missed, with an error in a change of 0.28 eV on the fourteen pairs that we picked after seeing the measurements and before calculating, which is just at the bar and beats the 0.46 of predicting no change, and of 0.47 eV, with 12 of 18 large changes in the right direction, under the rules as first written, where predicting no change gives 0.39", "least_change_taken_as_resolved": "0.55 eV"}}, "failed": {"a clean boundary's energy": "an error in a change of 0.60 in the logarithm, against a bar of 0.30 and 0.50 for predicting no change"}}, "limits": "Three ordered boundaries stand for a polycrystal's. The sites fill independently, so solutes neither attract nor repel one another, beyond their own images 7 to 10 Å away. Whether the solute would dissolve or precipitate isn't tested. A site is set aside if the boundary rebuilds around it and stays so without the solute. In the small cell one grain can slide about 1 Å towards a solute. Such sites are kept, and their number is rough. A solute with no preference comes out near −0.05 eV, since the sites that are counted can make several monolayers. A solute with spin starts from one state in each cell, and no lower one is sought. In test cells of non-magnetic metals, of which only Cu's had a grain boundary, other starts lowered none by more than 0.13 eV, except Co in Au (0.7 eV).", "values": [{"property": "volume that one dissolved atom adds", "value": 16.699, "unit": "Å³"}, {"property": "free energy of segregation to the boundaries", "value": -1.82, "unit": "eV"}, {"property": "segregation energy at the deepest site that was calculated", "value": -1.989, "unit": "eV"}], "free_energy_of_segregation_eV_by_kelvin": {"400": -1.832, "500": -1.82, "600": -1.814, "700": -1.809, "800": -1.802, "900": -1.795}, "report": "Cu is fcc here, with a = 3.577 Å and a bulk modulus of 163 GPa.\nIn the grain, K (in place of one Cu, 12 neighbours at 2.69 Å and the next at 3.56) changes the volume by +16.70 Å³, or +146% of one Cu atom's. The learned potential PET-OMat relaxed that cell, and r²SCAN's forces on it were too small to ask for a further step.\nThe energy to move one K from the grain to each site, without vibrations, so that a negative one attracts it. The learned potential PET-OMat picked and first relaxed these sites, and r²SCAN in the DFT code relaxed them further wherever its forces asked for that. A site's number names a place in that clean boundary, and is the same for every solute in this metal. Its count can take in other sites that are nearly alike.\n  Σ5(210) tilt, clean 1.04 J/m² at 0 K:\n    -1.99 eV, counted as 0.9 sites/nm² (in place of one Cu, with the grains slid, 16 neighbours at 2.75–3.48 Å and the next at 3.72)\n    -1.96 eV, counted as 7.0 sites/nm² (in place of one Cu, 1.3 Å from site 4, 11 neighbours at 2.73–3.15 Å and the next at 3.37)\n    -1.96 eV, counted as 7.0 sites/nm² (interstitial, 13 neighbours at 2.77–3.07 Å and the next at 3.59)\n    -1.77 eV, counted as 7.0 sites/nm² (in place of one Cu, 0.1 Å from site 3, 12 neighbours at 2.81–2.84 Å and the next at 3.52)\n    Sites set aside, since the metal stayed rebuilt in the potential once the solute was gone: 3.\n  Σ9(221) tilt, clean 0.86 J/m² at 0 K:\n    -1.61 eV, counted as 5.2 sites/nm² (interstitial, with like sites only 2.53 Å apart, 20 neighbours at 2.72–3.68 Å and the next at 3.91)\n    -1.39 eV, counted as 5.2 sites/nm² (in place of one Cu, 0.6 Å from site 3, with like sites only 2.53 Å apart, 17 neighbours at 2.54–3.46 Å and the next at 3.74)\n    -1.30 eV, counted as 5.2 sites/nm² (in place of one Cu, 0.5 Å from site 4, with like sites only 2.53 Å apart, 17 neighbours at 2.53–3.48 Å and the next at 3.72)\n    -1.02 eV, counted as 5.2 sites/nm² (in place of one Cu, 0.8 Å from site 11, with like sites only 2.51 Å apart, 16 neighbours at 2.74–3.39 Å and the next at 4.07), with an unstable mode in the potential\n    Sites set aside, since the metal stayed rebuilt in the potential once the solute was gone: 3.\n  Σ5(100) twist, clean 0.87 J/m² at 0 K:\n    -1.52 eV, counted as 6.3 sites/nm² (in place of one Cu, with the grains slid, 12 neighbours at 2.65–2.96 Å and the next at 3.32)\n    -1.49 eV, counted as 6.3 sites/nm² (in place of one Cu, 0.0 Å from site 2, 12 neighbours at 2.78–2.88 Å and the next at 3.39)\n    -1.41 eV, counted as 6.3 sites/nm² (in place of one Cu, 0.2 Å from site 4, 12 neighbours at 2.78–2.84 Å and the next at 3.41)\nTo the three boundaries together, at 500 K and a quarter of a monolayer, the free energy of segregation is -1.82 eV. It would be -1.83 without the vibrations and thermal expansion, which are the learned potential's, on the structures that it relaxed.", "cells": [{"cell": "clean grain", "dft_version": "0.2.0", "k_mesh": [6, 6, 6], "energy_eV": -716173.368090774, "stress_GPa": [[-0.0239, 0.0, -0.0], [0.0, -0.0239, -0.0], [-0.0, -0.0, -0.0239]], "total_site_moment_bohr_magnetons": 0.0, "start_made_by": "the ideal lattice", "start_angstrom": {"symbols": ["Cu", "Cu", "Cu", "Cu", "Cu", "Cu", "Cu", "Cu", "Cu", "Cu", "Cu", "Cu", "Cu", "Cu", "Cu", "Cu", "Cu", "Cu", "Cu", "Cu", "Cu", "Cu", "Cu", "Cu", "Cu", "Cu", "Cu", "Cu", "Cu", "Cu", "Cu", "Cu", "Cu", "Cu", "Cu", "Cu", "Cu", "Cu", "Cu", "Cu", "Cu", "Cu", "Cu", "Cu", "Cu", "Cu", "Cu", "Cu", "Cu", "Cu", "Cu", "Cu", "Cu", "Cu", "Cu", "Cu", "Cu", "Cu", "Cu", "Cu", "Cu", "Cu", "Cu", "Cu", "Cu", "Cu", "Cu", "Cu", "Cu", "Cu", "Cu", "Cu", "Cu", "Cu", "Cu", "Cu", "Cu", "Cu", "Cu", "Cu", "Cu", "Cu", "Cu", "Cu", "Cu", "Cu", "Cu", "Cu", "Cu", "Cu", "Cu", "Cu", "Cu", "Cu", "Cu", "Cu", "Cu", "Cu", "Cu", "Cu", "Cu", "Cu", "Cu", "Cu", "Cu", "Cu", "Cu", "Cu"], "cell": [[10.7304, 0.0, 0.0], [0.0, 10.7304, 0.0], [0.0, 0.0, 10.7304]], "positions": [[0.0, 0.0, 0.0], [0.0, 1.7884, 1.7884], [1.7884, 0.0, 1.7884], [1.7884, 1.7884, 0.0], [0.0, 0.0, 3.5768], [0.0, 1.7884, 5.3652], [1.7884, 0.0, 5.3652], [1.7884, 1.7884, 3.5768], [0.0, 0.0, 7.1536], [0.0, 1.7884, 8.942], [1.7884, 0.0, 8.942], [1.7884, 1.7884, 7.1536], [0.0, 3.5768, 0.0], [0.0, 5.3652, 1.7884], [1.7884, 3.5768, 1.7884], [1.7884, 5.3652, 0.0], [0.0, 3.5768, 3.5768], [0.0, 5.3652, 5.3652], [1.7884, 3.5768, 5.3652], [1.7884, 5.3652, 3.5768], [0.0, 3.5768, 7.1536], [0.0, 5.3652, 8.942], [1.7884, 3.5768, 8.942], [1.7884, 5.3652, 7.1536], [0.0, 7.1536, 0.0], [0.0, 8.942, 1.7884], [1.7884, 7.1536, 1.7884], [1.7884, 8.942, 0.0], [0.0, 7.1536, 3.5768], [0.0, 8.942, 5.3652], [1.7884, 7.1536, 5.3652], [1.7884, 8.942, 3.5768], [0.0, 7.1536, 7.1536], [0.0, 8.942, 8.942], [1.7884, 7.1536, 8.942], [1.7884, 8.942, 7.1536], [3.5768, 0.0, 0.0], [3.5768, 1.7884, 1.7884], [5.3652, 0.0, 1.7884], [5.3652, 1.7884, 0.0], [3.5768, 0.0, 3.5768], [3.5768, 1.7884, 5.3652], [5.3652, 0.0, 5.3652], [5.3652, 1.7884, 3.5768], [3.5768, 0.0, 7.1536], [3.5768, 1.7884, 8.942], [5.3652, 0.0, 8.942], [5.3652, 1.7884, 7.1536], [3.5768, 3.5768, 0.0], [3.5768, 5.3652, 1.7884], [5.3652, 3.5768, 1.7884], [5.3652, 5.3652, 0.0], [3.5768, 3.5768, 3.5768], [3.5768, 5.3652, 5.3652], [5.3652, 3.5768, 5.3652], [5.3652, 5.3652, 3.5768], [3.5768, 3.5768, 7.1536], [3.5768, 5.3652, 8.942], [5.3652, 3.5768, 8.942], [5.3652, 5.3652, 7.1536], [3.5768, 7.1536, 0.0], [3.5768, 8.942, 1.7884], [5.3652, 7.1536, 1.7884], [5.3652, 8.942, 0.0], [3.5768, 7.1536, 3.5768], [3.5768, 8.942, 5.3652], [5.3652, 7.1536, 5.3652], [5.3652, 8.942, 3.5768], [3.5768, 7.1536, 7.1536], [3.5768, 8.942, 8.942], [5.3652, 7.1536, 8.942], [5.3652, 8.942, 7.1536], [7.1536, 0.0, 0.0], [7.1536, 1.7884, 1.7884], [8.942, 0.0, 1.7884], [8.942, 1.7884, 0.0], [7.1536, 0.0, 3.5768], [7.1536, 1.7884, 5.3652], [8.942, 0.0, 5.3652], [8.942, 1.7884, 3.5768], [7.1536, 0.0, 7.1536], [7.1536, 1.7884, 8.942], [8.942, 0.0, 8.942], [8.942, 1.7884, 7.1536], [7.1536, 3.5768, 0.0], [7.1536, 5.3652, 1.7884], [8.942, 3.5768, 1.7884], [8.942, 5.3652, 0.0], [7.1536, 3.5768, 3.5768], [7.1536, 5.3652, 5.3652], [8.942, 3.5768, 5.3652], [8.942, 5.3652, 3.5768], [7.1536, 3.5768, 7.1536], [7.1536, 5.3652, 8.942], [8.942, 3.5768, 8.942], [8.942, 5.3652, 7.1536], [7.1536, 7.1536, 0.0], [7.1536, 8.942, 1.7884], [8.942, 7.1536, 1.7884], [8.942, 8.942, 0.0], [7.1536, 7.1536, 3.5768], [7.1536, 8.942, 5.3652], [8.942, 7.1536, 5.3652], [8.942, 8.942, 3.5768], [7.1536, 7.1536, 7.1536], [7.1536, 8.942, 8.942], [8.942, 7.1536, 8.942], [8.942, 8.942, 7.1536]]}, "relaxed_by_dft_angstrom": {"symbols": ["Cu", "Cu", "Cu", "Cu", "Cu", "Cu", "Cu", "Cu", "Cu", "Cu", "Cu", "Cu", "Cu", "Cu", "Cu", "Cu", "Cu", "Cu", "Cu", "Cu", "Cu", "Cu", "Cu", "Cu", "Cu", "Cu", "Cu", "Cu", "Cu", "Cu", "Cu", "Cu", "Cu", "Cu", "Cu", "Cu", "Cu", "Cu", "Cu", "Cu", "Cu", "Cu", "Cu", "Cu", "Cu", "Cu", "Cu", "Cu", "Cu", "Cu", "Cu", "Cu", "Cu", "Cu", "Cu", "Cu", "Cu", "Cu", "Cu", "Cu", "Cu", "Cu", "Cu", "Cu", "Cu", "Cu", "Cu", "Cu", "Cu", "Cu", "Cu", "Cu", "Cu", "Cu", "Cu", "Cu", "Cu", "Cu", "Cu", "Cu", "Cu", "Cu", "Cu", "Cu", "Cu", "Cu", "Cu", "Cu", "Cu", "Cu", "Cu", "Cu", "Cu", "Cu", "Cu", "Cu", "Cu", "Cu", "Cu", "Cu", "Cu", "Cu", "Cu", "Cu", "Cu", "Cu", "Cu", "Cu"], "cell": [[10.7304, 0.0, 0.0], [0.0, 10.7304, 0.0], [0.0, 0.0, 10.7304]], "positions": [[-0.0, -0.0, -0.0], [-0.0, 1.7884, 1.7884], [1.7884, -0.0, 1.7884], [1.7884, 1.7884, -0.0], [-0.0, -0.0, 3.5768], [-0.0, 1.7884, 5.3652], [1.7884, -0.0, 5.3652], [1.7884, 1.7884, 3.5768], [-0.0, -0.0, 7.1536], [-0.0, 1.7884, 8.942], [1.7884, -0.0, 8.942], [1.7884, 1.7884, 7.1536], [-0.0, 3.5768, -0.0], [-0.0, 5.3652, 1.7884], [1.7884, 3.5768, 1.7884], [1.7884, 5.3652, -0.0], [-0.0, 3.5768, 3.5768], [-0.0, 5.3652, 5.3652], [1.7884, 3.5768, 5.3652], [1.7884, 5.3652, 3.5768], [-0.0, 3.5768, 7.1536], [-0.0, 5.3652, 8.942], [1.7884, 3.5768, 8.942], [1.7884, 5.3652, 7.1536], [-0.0, 7.1536, -0.0], [-0.0, 8.942, 1.7884], [1.7884, 7.1536, 1.7884], [1.7884, 8.942, -0.0], [-0.0, 7.1536, 3.5768], [-0.0, 8.942, 5.3652], [1.7884, 7.1536, 5.3652], [1.7884, 8.942, 3.5768], [-0.0, 7.1536, 7.1536], [-0.0, 8.942, 8.942], [1.7884, 7.1536, 8.942], [1.7884, 8.942, 7.1536], [3.5768, -0.0, -0.0], [3.5768, 1.7884, 1.7884], [5.3652, -0.0, 1.7884], [5.3652, 1.7884, -0.0], [3.5768, -0.0, 3.5768], [3.5768, 1.7884, 5.3652], [5.3652, -0.0, 5.3652], [5.3652, 1.7884, 3.5768], [3.5768, -0.0, 7.1536], [3.5768, 1.7884, 8.942], [5.3652, -0.0, 8.942], [5.3652, 1.7884, 7.1536], [3.5768, 3.5768, -0.0], [3.5768, 5.3652, 1.7884], [5.3652, 3.5768, 1.7884], [5.3652, 5.3652, -0.0], [3.5768, 3.5768, 3.5768], [3.5768, 5.3652, 5.3652], [5.3652, 3.5768, 5.3652], [5.3652, 5.3652, 3.5768], [3.5768, 3.5768, 7.1536], [3.5768, 5.3652, 8.942], [5.3652, 3.5768, 8.942], [5.3652, 5.3652, 7.1536], [3.5768, 7.1536, -0.0], [3.5768, 8.942, 1.7884], [5.3652, 7.1536, 1.7884], [5.3652, 8.942, -0.0], [3.5768, 7.1536, 3.5768], [3.5768, 8.942, 5.3652], [5.3652, 7.1536, 5.3652], [5.3652, 8.942, 3.5768], [3.5768, 7.1536, 7.1536], [3.5768, 8.942, 8.942], [5.3652, 7.1536, 8.942], [5.3652, 8.942, 7.1536], [7.1536, -0.0, -0.0], [7.1536, 1.7884, 1.7884], [8.942, -0.0, 1.7884], [8.942, 1.7884, -0.0], [7.1536, -0.0, 3.5768], [7.1536, 1.7884, 5.3652], [8.942, -0.0, 5.3652], [8.942, 1.7884, 3.5768], [7.1536, -0.0, 7.1536], [7.1536, 1.7884, 8.942], [8.942, -0.0, 8.942], [8.942, 1.7884, 7.1536], [7.1536, 3.5768, -0.0], [7.1536, 5.3652, 1.7884], [8.942, 3.5768, 1.7884], [8.942, 5.3652, -0.0], [7.1536, 3.5768, 3.5768], [7.1536, 5.3652, 5.3652], [8.942, 3.5768, 5.3652], [8.942, 5.3652, 3.5768], [7.1536, 3.5768, 7.1536], [7.1536, 5.3652, 8.942], [8.942, 3.5768, 8.942], [8.942, 5.3652, 7.1536], [7.1536, 7.1536, -0.0], [7.1536, 8.942, 1.7884], [8.942, 7.1536, 1.7884], [8.942, 8.942, -0.0], [7.1536, 7.1536, 3.5768], [7.1536, 8.942, 5.3652], [8.942, 7.1536, 5.3652], [8.942, 8.942, 3.5768], [7.1536, 7.1536, 7.1536], [7.1536, 8.942, 8.942], [8.942, 7.1536, 8.942], [8.942, 8.942, 7.1536]]}}, {"cell": "grain with one K", "site": "in place of one Cu, 12 neighbours at 2.69 Å and the next at 3.56", "energy_from_the_grain_eV": 0.0, "k_mesh": [6, 6, 6], "energy_eV": -711080.4175696551, "stress_GPa": [[-2.2297, 0.0, -0.0], [0.0, -2.2297, -0.0], [-0.0, -0.0, -2.2297]], "total_site_moment_bohr_magnetons": 0.0, "start_made_by": "relaxation in the learned potential PET-OMat", "start_angstrom": {"symbols": ["K", "Cu", "Cu", "Cu", "Cu", "Cu", "Cu", "Cu", "Cu", "Cu", "Cu", "Cu", "Cu", "Cu", "Cu", "Cu", "Cu", "Cu", "Cu", "Cu", "Cu", "Cu", "Cu", "Cu", "Cu", "Cu", "Cu", "Cu", "Cu", "Cu", "Cu", "Cu", "Cu", "Cu", "Cu", "Cu", "Cu", "Cu", "Cu", "Cu", "Cu", "Cu", "Cu", "Cu", "Cu", "Cu", "Cu", "Cu", "Cu", "Cu", "Cu", "Cu", "Cu", "Cu", "Cu", "Cu", "Cu", "Cu", "Cu", "Cu", "Cu", "Cu", "Cu", "Cu", "Cu", "Cu", "Cu", "Cu", "Cu", "Cu", "Cu", "Cu", "Cu", "Cu", "Cu", "Cu", "Cu", "Cu", "Cu", "Cu", "Cu", "Cu", "Cu", "Cu", "Cu", "Cu", "Cu", "Cu", "Cu", "Cu", "Cu", "Cu", "Cu", "Cu", "Cu", "Cu", "Cu", "Cu", "Cu", "Cu", "Cu", "Cu", "Cu", "Cu", "Cu", "Cu", "Cu", "Cu"], "cell": [[10.7304, 0.0, 0.0], [0.0, 10.7304, 0.0], [0.0, 0.0, 10.7304]], "positions": [[0.001141, 0.002503, 0.005775], [0.001141, 1.905109, 1.908381], [1.903747, 0.002503, 1.908381], [1.903747, 1.905109, 0.005775], [0.001141, 0.002503, 3.563419], [0.001141, 1.789495, 5.370975], [1.788134, 0.002503, 5.370975], [1.804624, 1.805985, 3.606099], [0.001141, 0.002503, 7.178531], [0.001141, 1.905109, 8.833569], [1.903747, 0.002503, 8.833569], [1.804624, 1.805985, 7.135851], [0.001141, 3.560147, 0.005775], [0.001141, 5.367703, 1.792767], [1.804624, 3.602827, 1.809257], [1.788134, 5.367703, 0.005775], [0.001141, 3.623551, 3.626823], [0.001141, 5.367703, 5.370975], [1.801361, 3.587004, 5.370975], [1.801361, 5.367703, 3.590276], [0.001141, 3.623551, 7.115127], [0.001141, 5.367703, 8.949183], [1.804624, 3.602827, 8.932693], [1.801361, 5.367703, 7.151674], [0.001141, 7.175259, 0.005775], [0.001141, 8.830297, 1.908381], [1.804624, 7.132579, 1.809257], [1.903747, 8.830297, 0.005775], [0.001141, 7.111855, 3.626823], [0.001141, 8.945911, 5.370975], [1.801361, 7.148402, 5.370975], [1.804624, 8.929421, 3.606099], [0.001141, 7.111855, 7.115127], [0.001141, 8.830297, 8.833569], [1.804624, 7.132579, 8.932693], [1.804624, 8.929421, 7.135851], [3.558786, 0.002503, 0.005775], [3.601466, 1.805985, 1.809257], [5.366341, 0.002503, 1.792767], [5.366341, 1.789495, 0.005775], [3.622189, 0.002503, 3.626823], [3.585642, 1.802723, 5.370975], [5.366341, 0.002503, 5.370975], [5.366341, 1.802723, 3.590276], [3.622189, 0.002503, 7.115127], [3.601466, 1.805985, 8.932693], [5.366341, 0.002503, 8.949183], [5.366341, 1.802723, 7.151674], [3.622189, 3.623551, 0.005775], [3.585642, 5.367703, 1.805995], [5.366341, 3.587004, 1.805995], [5.366341, 5.367703, 0.005775], [3.585795, 3.587157, 3.590429], [3.585229, 5.367703, 5.370975], [5.366341, 3.586591, 5.370975], [5.366341, 5.367703, 3.589863], [3.585795, 3.587157, 7.151521], [3.585642, 5.367703, 8.935955], [5.366341, 3.587004, 8.935955], [5.366341, 5.367703, 7.152087], [3.622189, 7.111855, 0.005775], [3.601466, 8.929421, 1.809257], [5.366341, 7.148402, 1.805995], [5.366341, 8.945911, 0.005775], [3.585795, 7.148249, 3.590429], [3.585642, 8.932684, 5.370975], [5.366341, 7.148815, 5.370975], [5.366341, 8.932684, 3.590276], [3.585795, 7.148249, 7.151521], [3.601466, 8.929421, 8.932693], [5.366341, 7.148402, 8.935955], [5.366341, 8.932684, 7.151674], [7.173897, 0.002503, 0.005775], [7.131217, 1.805985, 1.809257], [8.828936, 0.002503, 1.908381], [8.828936, 1.905109, 0.005775], [7.110494, 0.002503, 3.626823], [7.147041, 1.802723, 5.370975], [8.944549, 0.002503, 5.370975], [8.928059, 1.805985, 3.606099], [7.110494, 0.002503, 7.115127], [7.131217, 1.805985, 8.932693], [8.828936, 0.002503, 8.833569], [8.928059, 1.805985, 7.135851], [7.110494, 3.623551, 0.005775], [7.147041, 5.367703, 1.805995], [8.928059, 3.602827, 1.809257], [8.944549, 5.367703, 0.005775], [7.146888, 3.587157, 3.590429], [7.147453, 5.367703, 5.370975], [8.931322, 3.587004, 5.370975], [8.931322, 5.367703, 3.590276], [7.146888, 3.587157, 7.151521], [7.147041, 5.367703, 8.935955], [8.928059, 3.602827, 8.932693], [8.931322, 5.367703, 7.151674], [7.110494, 7.111855, 0.005775], [7.131217, 8.929421, 1.809257], [8.928059, 7.132579, 1.809257], [8.828936, 8.830297, 0.005775], [7.146888, 7.148249, 3.590429], [7.147041, 8.932684, 5.370975], [8.931322, 7.148402, 5.370975], [8.928059, 8.929421, 3.606099], [7.146888, 7.148249, 7.151521], [7.131217, 8.929421, 8.932693], [8.928059, 7.132579, 8.932693], [8.928059, 8.929421, 7.135851]]}, "relaxed_by_dft_angstrom": {"symbols": ["K", "Cu", "Cu", "Cu", "Cu", "Cu", "Cu", "Cu", "Cu", "Cu", "Cu", "Cu", "Cu", "Cu", "Cu", "Cu", "Cu", "Cu", "Cu", "Cu", "Cu", "Cu", "Cu", "Cu", "Cu", "Cu", "Cu", "Cu", "Cu", "Cu", "Cu", "Cu", "Cu", "Cu", "Cu", "Cu", "Cu", "Cu", "Cu", "Cu", "Cu", "Cu", "Cu", "Cu", "Cu", "Cu", "Cu", "Cu", "Cu", "Cu", "Cu", "Cu", "Cu", "Cu", "Cu", "Cu", "Cu", "Cu", "Cu", "Cu", "Cu", "Cu", "Cu", "Cu", "Cu", "Cu", "Cu", "Cu", "Cu", "Cu", "Cu", "Cu", "Cu", "Cu", "Cu", "Cu", "Cu", "Cu", "Cu", "Cu", "Cu", "Cu", "Cu", "Cu", "Cu", "Cu", "Cu", "Cu", "Cu", "Cu", "Cu", "Cu", "Cu", "Cu", "Cu", "Cu", "Cu", "Cu", "Cu", "Cu", "Cu", "Cu", "Cu", "Cu", "Cu", "Cu", "Cu", "Cu"], "cell": [[10.7304, 0.0, 0.0], [0.0, 10.7304, 0.0], [0.0, 0.0, 10.7304]], "positions": [[0.001141, 0.002503, 0.005775], [0.001141, 1.905109, 1.908381], [1.903747, 0.002503, 1.908381], [1.903747, 1.905109, 0.005775], [0.001141, 0.002503, 3.563419], [0.001141, 1.789495, 5.370975], [1.788133, 0.002503, 5.370975], [1.804623, 1.805985, 3.606099], [0.001141, 0.002503, 7.178531], [0.001141, 1.905109, 8.833569], [1.903747, 0.002503, 8.833569], [1.804623, 1.805985, 7.135851], [0.001141, 3.560147, 0.005775], [0.001141, 5.367703, 1.792767], [1.804623, 3.602827, 1.809257], [1.788133, 5.367703, 0.005775], [0.001141, 3.623551, 3.626823], [0.001141, 5.367703, 5.370975], [1.801361, 3.587004, 5.370975], [1.801361, 5.367703, 3.590276], [0.001141, 3.623551, 7.115127], [0.001141, 5.367703, 8.949183], [1.804623, 3.602827, 8.932693], [1.801361, 5.367703, 7.151674], [0.001141, 7.175259, 0.005775], [0.001141, 8.830297, 1.908381], [1.804623, 7.132579, 1.809257], [1.903747, 8.830297, 0.005775], [0.001141, 7.111855, 3.626823], [0.001141, 8.945911, 5.370975], [1.801361, 7.148402, 5.370975], [1.804623, 8.929421, 3.606099], [0.001141, 7.111855, 7.115127], [0.001141, 8.830297, 8.833569], [1.804623, 7.132579, 8.932693], [1.804623, 8.929421, 7.135851], [3.558785, 0.002503, 0.005775], [3.601465, 1.805985, 1.809257], [5.366341, 0.002503, 1.792767], [5.366341, 1.789495, 0.005775], [3.622189, 0.002503, 3.626823], [3.585642, 1.802723, 5.370975], [5.366341, 0.002503, 5.370975], [5.366341, 1.802723, 3.590276], [3.622189, 0.002503, 7.115127], [3.601465, 1.805985, 8.932693], [5.366341, 0.002503, 8.949183], [5.366341, 1.802723, 7.151674], [3.622189, 3.623551, 0.005775], [3.585642, 5.367703, 1.805995], [5.366341, 3.587004, 1.805995], [5.366341, 5.367703, 0.005775], [3.585795, 3.587157, 3.590429], [3.585229, 5.367703, 5.370975], [5.366341, 3.586591, 5.370975], [5.366341, 5.367703, 3.589863], [3.585795, 3.587157, 7.151521], [3.585642, 5.367703, 8.935955], [5.366341, 3.587004, 8.935955], [5.366341, 5.367703, 7.152087], [3.622189, 7.111855, 0.005775], [3.601465, 8.929421, 1.809257], [5.366341, 7.148402, 1.805995], [5.366341, 8.945911, 0.005775], [3.585795, 7.148249, 3.590429], [3.585642, 8.932683, 5.370975], [5.366341, 7.148815, 5.370975], [5.366341, 8.932683, 3.590276], [3.585795, 7.148249, 7.151521], [3.601465, 8.929421, 8.932693], [5.366341, 7.148402, 8.935955], [5.366341, 8.932683, 7.151674], [7.173897, 0.002503, 0.005775], [7.131217, 1.805985, 1.809257], [8.828935, 0.002503, 1.908381], [8.828935, 1.905109, 0.005775], [7.110493, 0.002503, 3.626823], [7.14704, 1.802723, 5.370975], [8.944549, 0.002503, 5.370975], [8.928059, 1.805985, 3.606099], [7.110493, 0.002503, 7.115127], [7.131217, 1.805985, 8.932693], [8.828935, 0.002503, 8.833569], [8.928059, 1.805985, 7.135851], [7.110493, 3.623551, 0.005775], [7.14704, 5.367703, 1.805995], [8.928059, 3.602827, 1.809257], [8.944549, 5.367703, 0.005775], [7.146887, 3.587157, 3.590429], [7.147453, 5.367703, 5.370975], [8.931322, 3.587004, 5.370975], [8.931322, 5.367703, 3.590276], [7.146887, 3.587157, 7.151521], [7.14704, 5.367703, 8.935955], [8.928059, 3.602827, 8.932693], [8.931322, 5.367703, 7.151674], [7.110493, 7.111855, 0.005775], [7.131217, 8.929421, 1.809257], [8.928059, 7.132579, 1.809257], [8.828935, 8.830297, 0.005775], [7.146887, 7.148249, 3.590429], [7.14704, 8.932683, 5.370975], [8.931322, 7.148402, 5.370975], [8.928059, 8.929421, 3.606099], [7.146887, 7.148249, 7.151521], [7.131217, 8.929421, 8.932693], [8.928059, 7.132579, 8.932693], [8.928059, 8.929421, 7.135851]]}}, {"cell": "clean Σ5(210) tilt boundary", "dft_version": "0.2.0", "k_mesh": [5, 4, 2], "energy_eV": -583541.2245810655, "stress_GPa": [[1.6863, 0.0022, -0.0422], [0.0022, 2.2322, -0.0148], [-0.0422, -0.0148, 0.4077]], "total_site_moment_bohr_magnetons": 0.0, "start_made_by": "relaxation in the learned potential PET-OMat", "start_angstrom": {"symbols": ["Cu", "Cu", "Cu", "Cu", "Cu", "Cu", "Cu", "Cu", "Cu", "Cu", "Cu", "Cu", "Cu", "Cu", "Cu", "Cu", "Cu", "Cu", "Cu", "Cu", "Cu", "Cu", "Cu", "Cu", "Cu", "Cu", "Cu", "Cu", "Cu", "Cu", "Cu", "Cu", "Cu", "Cu", "Cu", "Cu", "Cu", "Cu", "Cu", "Cu", "Cu", "Cu", "Cu", "Cu", "Cu", "Cu", "Cu", "Cu", "Cu", "Cu", "Cu", "Cu", "Cu", "Cu", "Cu", "Cu", "Cu", "Cu", "Cu", "Cu", "Cu", "Cu", "Cu", "Cu", "Cu", "Cu", "Cu", "Cu", "Cu", "Cu", "Cu", "Cu", "Cu", "Cu", "Cu", "Cu", "Cu", "Cu", "Cu", "Cu", "Cu", "Cu", "Cu", "Cu", "Cu", "Cu", "Cu", "Cu"], "cell": [[7.1536, 0.0, 0.0], [0.0, 7.997968, -0.0], [1.758593, 0.866447, 18.300013]], "positions": [[3.562939, 0.94351, 14.136372], [5.345896, 2.512504, 15.267033], [3.558247, 4.099285, 15.811182], [3.557075, 1.659672, 16.693875], [5.344671, 3.305756, 17.542357], [7.162472, 0.019972, 0.011272], [1.796867, 1.599619, 0.7802], [3.584463, 3.245703, 1.628682], [3.583291, 0.806091, 2.511375], [1.795642, 2.392871, 3.055524], [1.790199, 7.960849, 4.186185], [5.35631, 2.478692, 12.999108], [3.5673, 4.066663, 12.468196], [3.568505, 1.630725, 11.571535], [5.35801, 3.269943, 10.727348], [1.781552, 0.850951, 9.980081], [3.570769, 2.452688, 9.161279], [5.359986, 4.054424, 8.342476], [1.783528, 1.635432, 7.595209], [3.573033, 3.27465, 6.751022], [3.574239, 0.838712, 5.854361], [1.785228, 2.426683, 5.32345], [5.351339, 4.942494, 14.136372], [7.134296, 6.511488, 15.267033], [5.346647, 8.098268, 15.811182], [5.345475, 5.658656, 16.693875], [7.133071, 7.30474, 17.542357], [1.797272, 4.018956, 0.011272], [3.585267, 5.598603, 0.7802], [5.372863, 7.244687, 1.628682], [5.371691, 4.805074, 2.511375], [3.584042, 6.391855, 3.055524], [3.578599, 3.961865, 4.186185], [7.14471, 6.477676, 12.999108], [5.3557, 8.065647, 12.468196], [5.356905, 5.629709, 11.571535], [7.14641, 7.268927, 10.727348], [3.569952, 4.849935, 9.980081], [5.359169, 6.451671, 9.161279], [7.148386, 8.053408, 8.342476], [3.571928, 5.634416, 7.595209], [5.361433, 7.273634, 6.751022], [5.362639, 4.837696, 5.854361], [3.573628, 6.425667, 5.32345], [7.139739, 0.94351, 14.136372], [1.769096, 2.512504, 15.267033], [7.135047, 4.099285, 15.811182], [7.133875, 1.659672, 16.693875], [1.767871, 3.305756, 17.542357], [3.585672, 0.019972, 0.011272], [5.373667, 1.599619, 0.7802], [7.161263, 3.245703, 1.628682], [7.160091, 0.806091, 2.511375], [5.372442, 2.392871, 3.055524], [5.366999, 7.960849, 4.186185], [1.77951, 2.478692, 12.999108], [7.1441, 4.066663, 12.468196], [7.145305, 1.630725, 11.571535], [1.78121, 3.269943, 10.727348], [5.358352, 0.850951, 9.980081], [7.147569, 2.452688, 9.161279], [1.783186, 4.054424, 8.342476], [5.360328, 1.635432, 7.595209], [7.149833, 3.27465, 6.751022], [7.151039, 0.838712, 5.854361], [5.362028, 2.426683, 5.32345], [1.774539, 4.942494, 14.136372], [3.557496, 6.511488, 15.267033], [1.769847, 8.098268, 15.811182], [1.768675, 5.658656, 16.693875], [3.556271, 7.30474, 17.542357], [5.374072, 4.018956, 0.011272], [7.162067, 5.598603, 0.7802], [1.796063, 7.244687, 1.628682], [1.794891, 4.805074, 2.511375], [7.160842, 6.391855, 3.055524], [7.155399, 3.961865, 4.186185], [3.56791, 6.477676, 12.999108], [1.7789, 8.065647, 12.468196], [1.780105, 5.629709, 11.571535], [3.56961, 7.268927, 10.727348], [7.146752, 4.849935, 9.980081], [1.782369, 6.451671, 9.161279], [3.571586, 8.053408, 8.342476], [7.148728, 5.634416, 7.595209], [1.784633, 7.273634, 6.751022], [1.785839, 4.837696, 5.854361], [7.150428, 6.425667, 5.32345]]}, "relaxed_by_dft_angstrom": {"symbols": ["Cu", "Cu", "Cu", "Cu", "Cu", "Cu", "Cu", "Cu", "Cu", "Cu", "Cu", "Cu", "Cu", "Cu", "Cu", "Cu", "Cu", "Cu", "Cu", "Cu", "Cu", "Cu", "Cu", "Cu", "Cu", "Cu", "Cu", "Cu", "Cu", "Cu", "Cu", "Cu", "Cu", "Cu", "Cu", "Cu", "Cu", "Cu", "Cu", "Cu", "Cu", "Cu", "Cu", "Cu", "Cu", "Cu", "Cu", "Cu", "Cu", "Cu", "Cu", "Cu", "Cu", "Cu", "Cu", "Cu", "Cu", "Cu", "Cu", "Cu", "Cu", "Cu", "Cu", "Cu", "Cu", "Cu", "Cu", "Cu", "Cu", "Cu", "Cu", "Cu", "Cu", "Cu", "Cu", "Cu", "Cu", "Cu", "Cu", "Cu", "Cu", "Cu", "Cu", "Cu", "Cu", "Cu", "Cu", "Cu"], "cell": [[7.1536, 0.0, 0.0], [0.0, 7.997968, 0.0], [1.758593, 0.866447, 18.300013]], "positions": [[3.562939, 0.94351, 14.136372], [5.345896, 2.512504, 15.267033], [3.558247, 4.099284, 15.811182], [3.557075, 1.659672, 16.693875], [5.344671, 3.305756, 17.542357], [7.162473, 0.019972, 0.011272], [1.796867, 1.599619, 0.7802], [3.584463, 3.245703, 1.628682], [3.583291, 0.806091, 2.511375], [1.795642, 2.392871, 3.055524], [1.790199, 7.960849, 4.186185], [5.35631, 2.478692, 12.999108], [3.5673, 4.066663, 12.468196], [3.568505, 1.630725, 11.571535], [5.35801, 3.269943, 10.727348], [1.781552, 0.850951, 9.980081], [3.570769, 2.452687, 9.161279], [5.359986, 4.054424, 8.342476], [1.783528, 1.635432, 7.595209], [3.573033, 3.27465, 6.751022], [3.574239, 0.838712, 5.854361], [1.785228, 2.426683, 5.32345], [5.351339, 4.942494, 14.136372], [7.134296, 6.511488, 15.267033], [5.346647, 8.098268, 15.811182], [5.345475, 5.658656, 16.693875], [7.133071, 7.30474, 17.542357], [1.797273, 4.018956, 0.011272], [3.585267, 5.598603, 0.7802], [5.372863, 7.244687, 1.628682], [5.371691, 4.805075, 2.511375], [3.584042, 6.391855, 3.055524], [3.578599, 3.961865, 4.186185], [7.14471, 6.477676, 12.999108], [5.3557, 8.065647, 12.468196], [5.356905, 5.629709, 11.571535], [7.14641, 7.268927, 10.727348], [3.569952, 4.849935, 9.980081], [5.359169, 6.451672, 9.161279], [7.148386, 8.053408, 8.342476], [3.571928, 5.634416, 7.595209], [5.361433, 7.273634, 6.751022], [5.362639, 4.837696, 5.854361], [3.573628, 6.425667, 5.32345], [7.139739, 0.94351, 14.136372], [1.769096, 2.512504, 15.267033], [7.135047, 4.099284, 15.811182], [7.133875, 1.659672, 16.693875], [1.767871, 3.305756, 17.542357], [3.585673, 0.019972, 0.011272], [5.373667, 1.599619, 0.7802], [7.161263, 3.245703, 1.628682], [7.160091, 0.806091, 2.511375], [5.372442, 2.392871, 3.055524], [5.366999, 7.960849, 4.186185], [1.77951, 2.478692, 12.999108], [7.1441, 4.066663, 12.468196], [7.145305, 1.630725, 11.571535], [1.78121, 3.269943, 10.727348], [5.358352, 0.850951, 9.980081], [7.147569, 2.452687, 9.161279], [1.783186, 4.054424, 8.342476], [5.360328, 1.635432, 7.595209], [7.149833, 3.27465, 6.751022], [7.151039, 0.838712, 5.854361], [5.362028, 2.426683, 5.32345], [1.774539, 4.942494, 14.136372], [3.557496, 6.511488, 15.267033], [1.769847, 8.098268, 15.811182], [1.768675, 5.658656, 16.693875], [3.556271, 7.30474, 17.542357], [5.374073, 4.018956, 0.011272], [7.162067, 5.598603, 0.7802], [1.796063, 7.244687, 1.628682], [1.794891, 4.805075, 2.511375], [7.160842, 6.391855, 3.055524], [7.155399, 3.961865, 4.186185], [3.56791, 6.477676, 12.999108], [1.7789, 8.065647, 12.468196], [1.780105, 5.629709, 11.571535], [3.56961, 7.268927, 10.727348], [7.146752, 4.849935, 9.980081], [1.782369, 6.451672, 9.161279], [3.571586, 8.053408, 8.342476], [7.148728, 5.634416, 7.595209], [1.784633, 7.273634, 6.751022], [1.785839, 4.837696, 5.854361], [7.150428, 6.425667, 5.32345]]}}, {"cell": "Σ5(210) tilt boundary with one K", "site": "in place of one Cu, with the grains slid, 16 neighbours at 2.75–3.48 Å and the next at 3.72", "energy_from_the_grain_eV": -1.989, "k_mesh": [5, 4, 2], "energy_eV": -578450.2462088537, "stress_GPa": [[-1.8834, -0.0375, -0.1104], [-0.0375, -0.9482, -0.3381], [-0.1104, -0.3381, -2.319]], "total_site_moment_bohr_magnetons": 0.0, "start_made_by": "relaxation in the learned potential PET-OMat", "start_angstrom": {"symbols": ["Cu", "Cu", "Cu", "Cu", "Cu", "Cu", "Cu", "Cu", "Cu", "Cu", "Cu", "Cu", "Cu", "Cu", "Cu", "Cu", "Cu", "Cu", "Cu", "Cu", "Cu", "Cu", "Cu", "K", "Cu", "Cu", "Cu", "Cu", "Cu", "Cu", "Cu", "Cu", "Cu", "Cu", "Cu", "Cu", "Cu", "Cu", "Cu", "Cu", "Cu", "Cu", "Cu", "Cu", "Cu", "Cu", "Cu", "Cu", "Cu", "Cu", "Cu", "Cu", "Cu", "Cu", "Cu", "Cu", "Cu", "Cu", "Cu", "Cu", "Cu", "Cu", "Cu", "Cu", "Cu", "Cu", "Cu", "Cu", "Cu", "Cu", "Cu", "Cu", "Cu", "Cu", "Cu", "Cu", "Cu", "Cu", "Cu", "Cu", "Cu", "Cu", "Cu", "Cu", "Cu", "Cu", "Cu", "Cu"], "cell": [[7.1536, 0.0, 0.0], [0.0, 7.997968, 0.0], [1.758593, 0.866447, 18.300013]], "positions": [[3.560125, 0.936667, 14.019253], [4.92335, 2.84046, 15.117863], [3.556064, 4.650007, 16.053159], [3.554414, 2.276184, 17.036842], [5.348359, 3.841688, 17.511651], [7.16421, 0.565482, 0.261185], [1.819756, 2.109819, 0.999924], [3.641648, 3.726933, 1.666129], [3.375586, 1.21633, 3.258737], [1.816018, 3.095488, 3.108474], [1.790076, 7.555556, 4.35341], [5.464398, 2.005138, 12.916723], [3.566369, 3.619096, 12.88558], [3.565999, 1.203483, 11.51367], [5.277981, 2.772952, 10.603091], [1.800831, 0.38153, 9.860198], [3.566037, 1.975922, 9.027704], [5.349769, 3.593529, 8.258371], [1.773197, 1.193983, 7.487361], [3.550992, 2.838667, 6.646087], [3.559378, 0.429345, 5.883751], [1.777036, 1.970284, 5.142879], [5.27185, 5.131446, 14.330673], [7.142147, 7.901029, 14.504836], [5.085713, 8.660757, 16.162801], [5.366, 6.250726, 16.782534], [7.140158, 7.922708, 17.617529], [1.79808, 4.498367, 0.180562], [3.665466, 6.104313, 0.842177], [5.336771, 8.010317, 1.831533], [5.411516, 5.12138, 2.795023], [3.658089, 6.779291, 3.045972], [3.755993, 3.761703, 4.242228], [7.138196, 5.676864, 12.900274], [5.350072, 7.562988, 12.218316], [5.229709, 5.09832, 11.546547], [7.142253, 6.726288, 10.691339], [3.565616, 4.37044, 9.875058], [5.355136, 5.971249, 9.092809], [7.152569, 7.590455, 8.312599], [3.55332, 5.190424, 7.507234], [5.374618, 6.834321, 6.731394], [5.368654, 4.445185, 5.931712], [3.612785, 6.008947, 5.224208], [7.13733, 3.278635, 14.241797], [2.19391, 2.835861, 15.116651], [7.136143, 4.777712, 16.004843], [7.130971, 2.240198, 16.559383], [1.763717, 3.832544, 17.511686], [3.591749, 0.566346, 0.205211], [5.369531, 2.148955, 0.603302], [7.117403, 3.67676, 1.662327], [7.381479, 1.259803, 3.195144], [5.359194, 2.51121, 2.884018], [5.357632, 7.758657, 4.362281], [1.665054, 2.010064, 12.910749], [7.142321, 3.497726, 11.950711], [7.142066, 1.10838, 11.373362], [1.85448, 2.77854, 10.595401], [5.336335, 0.379752, 9.852523], [7.149744, 2.009233, 9.046507], [1.790443, 3.605, 8.226622], [5.369353, 1.206364, 7.486301], [7.168926, 2.839262, 6.659705], [7.161431, 0.418442, 5.876481], [5.360761, 2.037969, 5.182384], [1.851959, 5.126624, 14.323769], [3.551825, 6.919589, 15.284562], [2.016917, 8.667465, 16.188978], [1.749307, 6.247499, 16.785289], [3.555743, 7.747633, 17.771305], [5.377572, 4.56393, 0.082337], [7.089089, 6.085886, 0.84935], [1.825085, 7.767242, 1.780468], [1.759039, 5.376132, 2.617747], [7.078561, 6.874628, 3.012966], [7.000063, 3.713102, 4.248441], [3.566196, 6.196175, 13.025335], [1.782635, 7.563051, 12.219713], [1.901753, 5.099345, 11.552815], [3.57052, 6.776694, 10.632909], [7.14953, 4.40597, 9.793538], [1.785254, 5.976692, 9.105642], [3.565741, 7.585053, 8.268075], [7.170981, 5.204189, 7.477629], [1.772682, 6.791379, 6.714451], [1.786712, 4.416398, 5.716732], [7.108684, 5.995595, 5.1629]]}, "relaxed_by_dft_angstrom": {"symbols": ["Cu", "Cu", "Cu", "Cu", "Cu", "Cu", "Cu", "Cu", "Cu", "Cu", "Cu", "Cu", "Cu", "Cu", "Cu", "Cu", "Cu", "Cu", "Cu", "Cu", "Cu", "Cu", "Cu", "K", "Cu", "Cu", "Cu", "Cu", "Cu", "Cu", "Cu", "Cu", "Cu", "Cu", "Cu", "Cu", "Cu", "Cu", "Cu", "Cu", "Cu", "Cu", "Cu", "Cu", "Cu", "Cu", "Cu", "Cu", "Cu", "Cu", "Cu", "Cu", "Cu", "Cu", "Cu", "Cu", "Cu", "Cu", "Cu", "Cu", "Cu", "Cu", "Cu", "Cu", "Cu", "Cu", "Cu", "Cu", "Cu", "Cu", "Cu", "Cu", "Cu", "Cu", "Cu", "Cu", "Cu", "Cu", "Cu", "Cu", "Cu", "Cu", "Cu", "Cu", "Cu", "Cu", "Cu", "Cu"], "cell": [[7.1536, 0.0, 0.0], [0.0, 7.997968, 0.0], [1.758593, 0.866447, 18.300013]], "positions": [[3.558051, 0.9583, 14.043967], [4.942517, 2.84065, 15.117587], [3.556347, 4.639528, 16.047227], [3.555376, 2.27128, 17.020974], [5.344971, 3.837649, 17.519636], [7.162358, 0.566204, 0.252047], [1.816398, 2.113075, 0.986432], [3.641339, 3.736476, 1.663736], [3.38711, 1.222036, 3.263998], [1.816416, 3.095713, 3.096139], [1.790315, 7.567493, 4.348678], [5.466395, 1.992496, 12.913191], [3.56786, 3.604127, 12.877629], [3.56643, 1.191312, 11.517219], [5.273537, 2.769106, 10.605304], [1.799371, 0.377741, 9.856689], [3.566672, 1.974137, 9.029028], [5.348515, 3.593836, 8.255192], [1.771504, 1.200983, 7.488711], [3.55453, 2.83924, 6.64848], [3.555292, 0.436458, 5.884488], [1.777217, 1.98484, 5.138922], [5.268446, 5.136875, 14.336461], [7.144641, 7.890244, 14.501394], [5.092602, 8.65484, 16.171656], [5.367977, 6.242842, 16.777754], [7.139783, 7.914047, 17.620817], [1.79724, 4.502601, 0.167227], [3.665667, 6.106358, 0.841438], [5.337111, 8.004671, 1.830279], [5.409, 5.126807, 2.799734], [3.657308, 6.778314, 3.048628], [3.742853, 3.763021, 4.25362], [7.137652, 5.659011, 12.898424], [5.348589, 7.554867, 12.211514], [5.230542, 5.09688, 11.544791], [7.142041, 6.720935, 10.693386], [3.566696, 4.367574, 9.877551], [5.355607, 5.971575, 9.09006], [7.153281, 7.589726, 8.308445], [3.554518, 5.194589, 7.510005], [5.37515, 6.836998, 6.727642], [5.368776, 4.451032, 5.927253], [3.609671, 6.014953, 5.227243], [7.134249, 3.290992, 14.225976], [2.168467, 2.837922, 15.122121], [7.138827, 4.756931, 16.009921], [7.133391, 2.240835, 16.57058], [1.769229, 3.829224, 17.522696], [3.593033, 0.569682, 0.200391], [5.369611, 2.150763, 0.619513], [7.115907, 3.686545, 1.662606], [7.366966, 1.265411, 3.198101], [5.356372, 2.531302, 2.892287], [5.357279, 7.760977, 4.366474], [1.663401, 2.001711, 12.908692], [7.141128, 3.488482, 11.942573], [7.142872, 1.101984, 11.366455], [1.859072, 2.774865, 10.599798], [5.338436, 0.375259, 9.851986], [7.148863, 2.011119, 9.051704], [1.79227, 3.60503, 8.230163], [5.371293, 1.206838, 7.488157], [7.16604, 2.8409, 6.663233], [7.165664, 0.42535, 5.874672], [5.362121, 2.041567, 5.182657], [1.856747, 5.131038, 14.327659], [3.552642, 6.919128, 15.286192], [2.013665, 8.660624, 16.195131], [1.749239, 6.240486, 16.781644], [3.556089, 7.74714, 17.769607], [5.377969, 4.564145, 0.077193], [7.087186, 6.088742, 0.848957], [1.824695, 7.774427, 1.779535], [1.762171, 5.378412, 2.591271], [7.079471, 6.872213, 3.015933], [7.010938, 3.716116, 4.254428], [3.566741, 6.19698, 13.026113], [1.785748, 7.555355, 12.211194], [1.901285, 5.097021, 11.552115], [3.571336, 6.772433, 10.629549], [7.14846, 4.404457, 9.792994], [1.784532, 5.975566, 9.10613], [3.565185, 7.585479, 8.265053], [7.16926, 5.206711, 7.47849], [1.772131, 6.797851, 6.713176], [1.78624, 4.422292, 5.742272], [7.112235, 6.002, 5.165753]]}}, {"cell": "Σ5(210) tilt boundary with one K", "site": "in place of one Cu, 1.3 Å from site 4, 11 neighbours at 2.73–3.15 Å and the next at 3.37", "energy_from_the_grain_eV": -1.962, "k_mesh": [5, 4, 2], "energy_eV": -578450.1351312054, "stress_GPa": [[-1.4218, 0.331, 0.6693], [0.331, -1.2311, -0.3482], [0.6693, -0.3482, -3.077]], "total_site_moment_bohr_magnetons": 0.0, "start_made_by": "relaxation in the learned potential PET-OMat", "start_angstrom": {"symbols": ["Cu", "Cu", "Cu", "Cu", "Cu", "Cu", "Cu", "Cu", "Cu", "Cu", "Cu", "Cu", "Cu", "Cu", "Cu", "Cu", "Cu", "Cu", "Cu", "Cu", "Cu", "Cu", "Cu", "Cu", "Cu", "Cu", "Cu", "Cu", "Cu", "Cu", "Cu", "Cu", "Cu", "Cu", "Cu", "Cu", "Cu", "Cu", "Cu", "Cu", "Cu", "Cu", "Cu", "Cu", "Cu", "Cu", "Cu", "Cu", "Cu", "Cu", "Cu", "Cu", "Cu", "Cu", "Cu", "Cu", "Cu", "Cu", "Cu", "Cu", "Cu", "Cu", "Cu", "Cu", "Cu", "Cu", "Cu", "Cu", "Cu", "Cu", "Cu", "Cu", "Cu", "K", "Cu", "Cu", "Cu", "Cu", "Cu", "Cu", "Cu", "Cu", "Cu", "Cu", "Cu", "Cu", "Cu", "Cu"], "cell": [[7.1536, 0.0, 0.0], [0.0, 7.997968, 0.0], [1.758593, 0.866447, 18.300013]], "positions": [[3.554232, 0.894921, 14.075929], [5.365873, 2.239071, 15.243953], [3.589254, 3.846521, 15.640133], [3.581561, 1.397472, 16.623256], [5.365759, 3.045828, 17.483055], [7.237005, -0.221291, -0.07222], [1.807285, 1.400773, 0.681301], [3.589016, 2.911999, 1.640774], [3.523819, 1.778041, 3.851541], [1.386341, 2.282869, 3.03609], [1.454276, 8.320926, 4.528394], [5.2982, 2.593217, 13.008883], [3.522726, 4.167995, 12.420134], [3.515224, 1.747644, 11.575573], [5.292416, 3.400899, 10.739931], [1.708112, 0.995512, 10.011812], [3.489157, 2.610888, 9.196984], [5.273562, 4.227149, 8.390151], [1.70103, 1.83148, 7.651584], [3.474824, 3.459099, 6.802555], [3.480013, 1.004935, 6.080617], [1.703025, 2.668087, 5.326261], [5.332354, 4.939356, 14.057066], [7.194255, 6.244843, 15.221993], [5.387959, 7.822011, 15.592985], [5.376463, 5.395855, 16.559454], [7.194562, 7.046368, 17.447847], [1.867976, 3.775207, -0.142643], [3.659128, 5.257576, 0.630331], [5.498585, 6.913397, 1.474916], [5.431112, 4.517204, 2.133543], [5.176039, 5.995313, 3.871889], [3.493083, 4.229047, 4.171482], [7.085808, 6.586303, 12.996426], [5.309285, 8.170987, 12.451525], [5.297374, 5.749094, 11.567319], [7.074042, 7.396612, 10.750613], [3.4961, 4.998017, 9.987907], [5.276468, 6.600153, 9.188291], [7.056094, 8.215398, 8.424574], [3.466157, 5.828723, 7.613279], [5.271423, 7.428934, 6.806142], [5.240273, 5.019584, 6.028299], [3.410606, 6.682055, 5.288933], [7.140877, 0.921744, 14.071203], [1.8149, 2.248882, 15.17789], [7.156119, 3.828603, 15.606318], [7.200885, 1.424189, 16.604523], [1.805026, 3.036746, 17.378558], [3.67295, -0.239521, -0.250451], [5.357641, 1.324706, 0.737229], [7.170929, 3.013943, 1.305363], [7.116164, 0.520293, 2.335676], [5.686441, 2.320705, 3.018704], [5.458433, 8.305698, 4.379831], [1.722327, 2.587774, 12.959108], [7.092398, 4.173688, 12.440477], [7.075985, 1.751849, 11.572696], [1.708579, 3.40911, 10.718885], [5.284289, 0.99433, 10.009338], [7.068075, 2.61346, 9.18403], [1.700659, 4.236981, 8.362282], [5.255239, 1.83651, 7.65437], [7.069115, 3.487878, 6.789354], [7.021676, 1.095904, 6.117108], [5.279946, 2.665479, 5.322358], [1.780775, 4.897572, 14.064394], [3.559874, 6.274529, 15.239156], [1.794072, 7.854033, 15.713548], [1.811573, 5.395607, 16.620939], [3.633474, 7.078855, 17.492001], [5.391135, 3.711817, -0.209605], [7.281574, 5.378025, 0.663122], [2.856443, 7.305064, 2.419591], [1.810954, 4.505855, 2.301417], [7.355042, 6.208282, 2.957641], [7.078344, 4.120865, 4.226341], [3.516097, 6.574082, 13.001472], [1.732852, 8.165119, 12.441428], [1.719197, 5.745041, 11.581056], [3.505008, 7.395537, 10.756755], [7.075068, 4.995946, 9.991611], [1.703305, 6.602359, 9.211313], [3.48805, 8.21039, 8.421354], [7.067087, 5.822862, 7.624582], [1.669098, 7.427961, 6.848006], [1.706226, 5.044459, 5.878744], [7.07087, 6.604471, 5.303081]]}, "relaxed_by_dft_angstrom": {"symbols": ["Cu", "Cu", "Cu", "Cu", "Cu", "Cu", "Cu", "Cu", "Cu", "Cu", "Cu", "Cu", "Cu", "Cu", "Cu", "Cu", "Cu", "Cu", "Cu", "Cu", "Cu", "Cu", "Cu", "Cu", "Cu", "Cu", "Cu", "Cu", "Cu", "Cu", "Cu", "Cu", "Cu", "Cu", "Cu", "Cu", "Cu", "Cu", "Cu", "Cu", "Cu", "Cu", "Cu", "Cu", "Cu", "Cu", "Cu", "Cu", "Cu", "Cu", "Cu", "Cu", "Cu", "Cu", "Cu", "Cu", "Cu", "Cu", "Cu", "Cu", "Cu", "Cu", "Cu", "Cu", "Cu", "Cu", "Cu", "Cu", "Cu", "Cu", "Cu", "Cu", "Cu", "K", "Cu", "Cu", "Cu", "Cu", "Cu", "Cu", "Cu", "Cu", "Cu", "Cu", "Cu", "Cu", "Cu", "Cu"], "cell": [[7.1536, 0.0, 0.0], [0.0, 7.997968, 0.0], [1.758593, 0.866447, 18.300013]], "positions": [[3.55389, 0.88853, 14.071261], [5.367762, 2.235644, 15.238603], [3.592827, 3.843116, 15.650196], [3.584057, 1.398002, 16.622905], [5.365771, 3.043495, 17.478903], [7.24001, -0.219838, -0.06415], [1.800882, 1.411119, 0.674059], [3.587197, 2.923296, 1.638819], [3.527029, 1.793963, 3.866597], [1.401361, 2.29807, 3.031698], [1.456564, 8.332693, 4.533216], [5.300451, 2.584167, 13.007545], [3.521806, 4.159981, 12.414891], [3.514345, 1.744802, 11.57797], [5.294301, 3.396211, 10.741899], [1.708017, 0.991721, 10.013583], [3.491436, 2.60943, 9.20049], [5.273588, 4.224511, 8.392857], [1.702814, 1.829445, 7.654803], [3.474824, 3.454422, 6.80382], [3.485002, 1.002311, 6.080389], [1.697516, 2.666233, 5.33056], [5.332752, 4.932035, 14.05204], [7.199004, 6.244871, 15.215044], [5.386406, 7.817505, 15.603911], [5.375994, 5.395945, 16.550486], [7.195953, 7.042924, 17.440849], [1.870295, 3.776889, -0.143895], [3.659881, 5.262878, 0.616788], [5.497644, 6.922912, 1.462993], [5.42586, 4.537183, 2.127846], [5.173897, 5.991523, 3.885742], [3.471311, 4.241459, 4.182515], [7.085151, 6.578159, 12.993946], [5.308516, 8.163819, 12.443076], [5.296687, 5.746045, 11.567904], [7.075638, 7.391524, 10.748421], [3.496684, 4.994489, 9.992329], [5.277764, 6.598763, 9.188629], [7.054194, 8.213491, 8.423895], [3.468995, 5.827427, 7.620257], [5.274941, 7.426188, 6.800434], [5.24102, 5.018073, 6.034644], [3.405212, 6.676467, 5.299159], [7.142439, 0.910686, 14.069734], [1.816895, 2.249598, 15.174256], [7.154158, 3.826344, 15.619495], [7.205923, 1.421524, 16.603091], [1.803226, 3.035968, 17.379722], [3.678845, -0.24259, -0.255865], [5.358981, 1.333949, 0.731387], [7.168517, 3.019871, 1.310359], [7.106796, 0.544294, 2.337065], [5.676011, 2.339033, 3.018765], [5.461484, 8.308707, 4.378095], [1.718383, 2.580092, 12.958501], [7.092243, 4.167642, 12.431112], [7.07519, 1.746918, 11.574547], [1.709252, 3.402738, 10.718366], [5.284043, 0.991469, 10.011465], [7.068038, 2.609489, 9.187704], [1.701997, 4.23286, 8.36578], [5.256489, 1.835035, 7.656487], [7.068405, 3.487203, 6.794059], [7.021227, 1.093677, 6.121065], [5.285251, 2.667445, 5.32673], [1.779884, 4.883942, 14.062371], [3.556186, 6.272095, 15.23127], [1.79775, 7.852141, 15.723936], [1.813074, 5.389889, 16.617213], [3.629398, 7.077611, 17.486241], [5.388951, 3.714489, -0.209967], [7.277748, 5.378038, 0.65639], [2.859157, 7.318535, 2.419053], [1.804181, 4.52027, 2.289814], [7.336918, 6.222101, 2.941949], [7.090102, 4.134551, 4.224185], [3.516058, 6.565219, 12.999524], [1.732757, 8.158573, 12.435547], [1.719073, 5.741301, 11.581647], [3.504906, 7.390278, 10.756731], [7.075546, 4.993575, 9.993939], [1.705137, 6.598828, 9.211689], [3.490189, 8.210358, 8.422423], [7.068687, 5.822469, 7.627001], [1.668104, 7.432031, 6.851251], [1.707836, 5.041523, 5.902518], [7.081944, 6.602096, 5.297083]]}}, {"cell": "Σ5(210) tilt boundary with one K", "site": "interstitial, 13 neighbours at 2.77–3.07 Å and the next at 3.59", "energy_from_the_grain_eV": -1.959, "k_mesh": [5, 4, 2], "energy_eV": -585080.976494589, "stress_GPa": [[-2.5022, 0.0034, -0.0734], [0.0034, -1.5032, 0.0121], [-0.0734, 0.0121, -5.4372]], "total_site_moment_bohr_magnetons": 0.0, "start_made_by": "relaxation in the learned potential PET-OMat", "start_angstrom": {"symbols": ["Cu", "Cu", "Cu", "Cu", "Cu", "Cu", "Cu", "Cu", "Cu", "Cu", "Cu", "Cu", "Cu", "Cu", "Cu", "Cu", "Cu", "Cu", "Cu", "Cu", "Cu", "Cu", "Cu", "Cu", "Cu", "Cu", "Cu", "Cu", "Cu", "Cu", "Cu", "Cu", "Cu", "Cu", "Cu", "Cu", "Cu", "Cu", "Cu", "Cu", "Cu", "Cu", "Cu", "Cu", "Cu", "Cu", "Cu", "Cu", "Cu", "Cu", "Cu", "Cu", "Cu", "Cu", "Cu", "Cu", "Cu", "Cu", "Cu", "Cu", "Cu", "Cu", "Cu", "Cu", "Cu", "Cu", "Cu", "Cu", "Cu", "Cu", "Cu", "Cu", "Cu", "Cu", "Cu", "Cu", "Cu", "Cu", "Cu", "Cu", "Cu", "Cu", "Cu", "Cu", "Cu", "Cu", "Cu", "Cu", "K"], "cell": [[7.1536, 0.0, 0.0], [0.0, 7.997968, 0.0], [1.758593, 0.866447, 18.300013]], "positions": [[3.569942, 0.972125, 14.117195], [5.360204, 2.542967, 15.231507], [3.582851, 4.132893, 15.741322], [3.557677, 1.698241, 16.592428], [5.358531, 3.347178, 17.458302], [7.176071, 0.080252, -0.13288], [1.733807, 1.696945, 0.627893], [3.597649, 3.344319, 1.456712], [3.59925, 0.994611, 1.934586], [1.723373, 2.398435, 2.988], [1.550307, 7.995288, 4.193641], [5.366058, 2.459859, 12.999807], [3.579623, 4.046655, 12.529337], [3.584453, 1.615607, 11.621422], [5.355696, 3.286704, 10.789798], [1.788555, 0.863424, 10.096099], [3.583935, 2.459913, 9.261802], [5.375334, 4.105014, 8.471571], [1.729718, 1.709093, 7.753534], [3.585624, 3.345892, 6.936346], [3.584312, 1.010079, 6.40958], [1.71649, 2.403355, 5.388157], [5.366193, 4.965664, 14.131765], [7.144033, 6.538962, 15.236784], [5.361539, 8.120382, 15.684544], [5.362183, 5.716576, 16.655307], [7.140541, 7.360883, 17.456913], [1.811157, 4.093272, -0.115693], [3.599351, 5.715972, 0.77321], [5.421847, 7.317819, 1.506961], [5.470507, 4.896568, 2.234398], [3.598885, 6.86389, 3.00569], [3.592482, 1.290368, 4.172208], [7.158287, 6.444585, 13.00458], [5.368913, 8.038248, 12.557404], [5.362577, 5.618347, 11.622599], [7.157955, 7.275901, 10.799936], [3.583264, 4.876835, 10.037899], [5.362105, 6.476737, 9.26459], [7.161537, 8.095683, 8.485423], [3.584752, 5.719448, 7.611541], [5.405223, 7.322162, 6.883312], [5.465841, 4.904418, 6.143088], [3.589621, 6.865516, 5.378199], [7.159789, 0.97492, 14.116064], [1.78253, 2.55795, 15.214992], [7.138162, 4.13369, 15.742025], [7.161136, 1.698362, 16.592613], [1.781626, 3.394204, 17.422774], [3.600863, 0.049178, -0.218223], [5.464284, 1.696805, 0.627871], [7.174586, 3.304098, 1.519557], [7.172851, 0.816807, 2.33122], [5.468675, 2.400753, 2.989219], [5.635315, 7.996848, 4.187649], [1.794829, 2.454931, 12.987131], [7.15699, 4.041982, 12.529521], [7.154473, 1.620572, 11.62636], [1.80913, 3.287896, 10.785096], [5.376593, 0.862103, 10.09426], [7.159732, 2.501477, 9.293017], [1.793377, 4.105812, 8.469932], [5.439336, 1.709473, 7.752449], [7.162992, 3.302495, 6.866407], [7.163924, 0.824579, 6.048893], [5.458896, 2.404593, 5.38904], [1.786477, 4.962474, 14.131698], [3.575748, 6.537217, 15.253898], [1.783474, 8.126218, 15.715461], [1.779173, 5.712873, 16.617967], [3.576791, 7.3633, 17.464203], [5.387771, 4.092473, -0.112147], [7.174824, 5.702225, 0.646419], [1.774626, 7.319954, 1.510215], [1.723743, 4.896807, 2.230371], [7.174585, 6.402519, 3.031011], [7.170128, 4.029046, 4.187601], [3.579126, 6.444959, 13.0276], [1.790604, 8.036659, 12.546919], [1.799649, 5.617147, 11.621793], [3.583122, 7.267893, 10.830472], [7.159055, 4.872522, 10.081196], [1.804777, 6.477087, 9.265343], [3.583446, 8.058271, 8.5506], [7.16191, 5.71632, 7.745735], [1.767043, 7.320187, 6.88218], [1.70566, 4.903475, 6.140199], [7.16243, 6.416111, 5.360369], [3.588954, 4.331528, 4.194564]]}, "relaxed_by_dft_angstrom": {"symbols": ["Cu", "Cu", "Cu", "Cu", "Cu", "Cu", "Cu", "Cu", "Cu", "Cu", "Cu", "Cu", "Cu", "Cu", "Cu", "Cu", "Cu", "Cu", "Cu", "Cu", "Cu", "Cu", "Cu", "Cu", "Cu", "Cu", "Cu", "Cu", "Cu", "Cu", "Cu", "Cu", "Cu", "Cu", "Cu", "Cu", "Cu", "Cu", "Cu", "Cu", "Cu", "Cu", "Cu", "Cu", "Cu", "Cu", "Cu", "Cu", "Cu", "Cu", "Cu", "Cu", "Cu", "Cu", "Cu", "Cu", "Cu", "Cu", "Cu", "Cu", "Cu", "Cu", "Cu", "Cu", "Cu", "Cu", "Cu", "Cu", "Cu", "Cu", "Cu", "Cu", "Cu", "Cu", "Cu", "Cu", "Cu", "Cu", "Cu", "Cu", "Cu", "Cu", "Cu", "Cu", "Cu", "Cu", "Cu", "Cu", "K"], "cell": [[7.1536, 0.0, 0.0], [0.0, 7.997968, 0.0], [1.758593, 0.866447, 18.300013]], "positions": [[3.568329, 0.965878, 14.118983], [5.359684, 2.536417, 15.225644], [3.584189, 4.126851, 15.750021], [3.559665, 1.695232, 16.591723], [5.359255, 3.340754, 17.453607], [7.175565, 0.080996, -0.1324], [1.736991, 1.697621, 0.628444], [3.597712, 3.344964, 1.450557], [3.598314, 1.003844, 1.939633], [1.715909, 2.405159, 2.989304], [1.541453, 8.003846, 4.193051], [5.367621, 2.457976, 12.998537], [3.580907, 4.04452, 12.516131], [3.583237, 1.615665, 11.625657], [5.355986, 3.284248, 10.788973], [1.787757, 0.861461, 10.097535], [3.58404, 2.457684, 9.265127], [5.37237, 4.106341, 8.475501], [1.730753, 1.709094, 7.754956], [3.585582, 3.349214, 6.944599], [3.585247, 1.020849, 6.406702], [1.711336, 2.409003, 5.390698], [5.366291, 4.958184, 14.131577], [7.145765, 6.530799, 15.234503], [5.362158, 8.115675, 15.689576], [5.361708, 5.716076, 16.648878], [7.137762, 7.35988, 17.453255], [1.814036, 4.091695, -0.121278], [3.598956, 5.71522, 0.772132], [5.420238, 7.316315, 1.507344], [5.474684, 4.894704, 2.22076], [3.596249, 6.880699, 3.003843], [3.591396, 1.289453, 4.173433], [7.157587, 6.444517, 13.007279], [5.368933, 8.035619, 12.548096], [5.364144, 5.61763, 11.624474], [7.158692, 7.27352, 10.801721], [3.582648, 4.878779, 10.044267], [5.360695, 6.479232, 9.266686], [7.161479, 8.0966, 8.48418], [3.585297, 5.723095, 7.614504], [5.406188, 7.322901, 6.880586], [5.469245, 4.903785, 6.154559], [3.588768, 6.885338, 5.379025], [7.161723, 0.965393, 14.114759], [1.783753, 2.549197, 15.216916], [7.137535, 4.126467, 15.748853], [7.159539, 1.695549, 16.589088], [1.781634, 3.389185, 17.42385], [3.600886, 0.049399, -0.212804], [5.460412, 1.695742, 0.62813], [7.173802, 3.305889, 1.512875], [7.172478, 0.816059, 2.321296], [5.475026, 2.405235, 2.990578], [5.641432, 8.004119, 4.188182], [1.79463, 2.454794, 12.993807], [7.157218, 4.040113, 12.51724], [7.156992, 1.620326, 11.62967], [1.809025, 3.284653, 10.789351], [5.377861, 0.860874, 10.097662], [7.159831, 2.502087, 9.294904], [1.796214, 4.105786, 8.476066], [5.439026, 1.709365, 7.754621], [7.162489, 3.305125, 6.872758], [7.163619, 0.824105, 6.053243], [5.462844, 2.409509, 5.391999], [1.78702, 4.952619, 14.130519], [3.574815, 6.530721, 15.250527], [1.78345, 8.119433, 15.727151], [1.780285, 5.709441, 16.615149], [3.58007, 7.36115, 17.460495], [5.384583, 4.09074, -0.120439], [7.174122, 5.704638, 0.637544], [1.774285, 7.318765, 1.509617], [1.718818, 4.89562, 2.217035], [7.173504, 6.40019, 3.029352], [7.168516, 4.03503, 4.189178], [3.580873, 6.44255, 13.029497], [1.791234, 8.034842, 12.53701], [1.799039, 5.618569, 11.62562], [3.583162, 7.268419, 10.832065], [7.159906, 4.873073, 10.080749], [1.80675, 6.479877, 9.266186], [3.583811, 8.060221, 8.546751], [7.161793, 5.720679, 7.751062], [1.766427, 7.321845, 6.87953], [1.702931, 4.902915, 6.153781], [7.163254, 6.4107, 5.358959], [3.590019, 4.355539, 4.195587]]}}, {"cell": "Σ5(210) tilt boundary with one K", "site": "in place of one Cu, 0.1 Å from site 3, 12 neighbours at 2.81–2.84 Å and the next at 3.52", "energy_from_the_grain_eV": -1.766, "k_mesh": [5, 4, 2], "energy_eV": -578449.9648484052, "stress_GPa": [[-0.769, 0.0003, -0.0645], [0.0003, -0.2146, 0.0369], [-0.0645, 0.0369, -2.8644]], "total_site_moment_bohr_magnetons": 0.0, "start_made_by": "relaxation in the learned potential PET-OMat", "start_angstrom": {"symbols": ["Cu", "Cu", "Cu", "Cu", "Cu", "Cu", "Cu", "Cu", "Cu", "Cu", "Cu", "Cu", "Cu", "Cu", "Cu", "Cu", "Cu", "Cu", "Cu", "Cu", "Cu", "Cu", "Cu", "Cu", "Cu", "Cu", "Cu", "Cu", "Cu", "Cu", "Cu", "Cu", "Cu", "Cu", "Cu", "Cu", "Cu", "Cu", "Cu", "Cu", "Cu", "Cu", "Cu", "Cu", "Cu", "Cu", "Cu", "Cu", "Cu", "Cu", "Cu", "Cu", "Cu", "Cu", "Cu", "Cu", "Cu", "Cu", "Cu", "Cu", "Cu", "Cu", "Cu", "Cu", "Cu", "Cu", "Cu", "Cu", "Cu", "Cu", "Cu", "Cu", "Cu", "Cu", "Cu", "Cu", "K", "Cu", "Cu", "Cu", "Cu", "Cu", "Cu", "Cu", "Cu", "Cu", "Cu", "Cu"], "cell": [[7.1536, 0.0, 0.0], [0.0, 7.997968, 0.0], [1.758593, 0.866447, 18.300013]], "positions": [[3.56427, 0.926887, 14.13869], [5.346726, 2.48402, 15.254729], [3.557557, 4.081259, 15.739908], [3.549596, 1.655813, 16.66442], [5.344798, 3.302517, 17.478522], [7.162836, 0.040254, -0.002769], [1.796027, 1.61347, 0.736092], [3.584607, 3.26168, 1.489338], [3.582888, 0.721487, 2.400612], [1.976823, 2.36261, 3.023674], [1.820322, 8.00514, 4.190275], [5.353234, 2.451877, 13.012122], [3.567501, 4.042394, 12.507849], [3.570073, 1.601993, 11.609195], [5.358447, 3.258297, 10.783173], [1.77867, 0.841685, 10.032888], [3.57097, 2.439867, 9.243166], [5.364832, 4.050849, 8.453105], [1.781308, 1.639334, 7.656929], [3.572948, 3.276588, 6.903311], [3.574554, 0.740932, 5.974584], [1.96534, 2.37912, 5.369951], [5.351619, 4.939025, 14.125335], [7.135813, 6.505337, 15.253604], [5.346542, 8.083639, 15.789917], [5.345558, 5.651435, 16.638919], [7.158318, 7.320045, 17.504468], [1.793812, 4.018528, -0.101703], [3.585222, 5.656152, 0.667637], [5.372649, 7.267969, 1.580772], [5.293076, 4.838123, 2.26172], [3.583985, 6.3786, 3.044459], [3.579148, 4.047647, 4.189567], [7.144038, 6.454591, 13.001947], [5.354454, 8.038543, 12.506149], [5.358842, 5.614209, 11.595279], [7.14613, 7.264325, 10.758018], [3.569923, 4.844192, 10.043094], [5.37704, 6.458561, 9.210251], [7.148866, 8.06213, 8.374506], [3.572098, 5.686447, 7.709617], [5.36176, 7.285331, 6.80615], [5.278789, 4.860171, 6.10511], [3.572967, 6.401286, 5.334292], [7.138832, 0.927247, 14.141404], [1.768862, 2.487617, 15.239435], [7.136378, 4.081704, 15.740429], [7.141613, 1.656063, 16.665498], [1.7682, 3.295233, 17.461293], [3.585729, 0.03944, -0.053291], [5.374855, 1.613787, 0.736572], [7.161897, 3.211091, 1.481505], [7.160057, 0.940179, 2.523879], [5.189603, 2.361226, 3.023836], [5.336904, 8.00476, 4.190578], [1.782235, 2.450069, 13.002018], [7.143461, 4.041077, 12.510631], [7.143237, 1.601253, 11.621091], [1.77983, 3.259127, 10.779328], [5.361067, 0.840857, 10.032126], [7.146537, 2.428908, 9.260985], [1.777353, 4.051458, 8.452125], [5.362157, 1.638169, 7.656418], [7.148829, 3.227496, 6.911557], [7.150752, 0.955279, 5.863953], [5.18355, 2.379465, 5.369855], [1.775184, 4.9397, 14.123077], [3.556004, 6.505235, 15.252996], [1.770091, 8.088078, 15.782389], [1.768788, 5.65591, 16.649489], [3.531339, 7.320196, 17.504135], [5.378227, 4.018305, -0.101604], [7.162, 5.606983, 0.762721], [1.796216, 7.2673, 1.580633], [1.87432, 4.837283, 2.262645], [7.160804, 6.578244, 3.010952], [7.154716, 4.015074, 4.192965], [3.56805, 6.452705, 13.000881], [1.779691, 8.037436, 12.504231], [1.777846, 5.613966, 11.595297], [3.569548, 7.258185, 10.7566], [7.146457, 4.846239, 10.032012], [1.764211, 6.458542, 9.21023], [3.571253, 8.069381, 8.413054], [7.148472, 5.636371, 7.618061], [1.783985, 7.286575, 6.80582], [1.867374, 4.861152, 6.106869], [7.150729, 6.594938, 5.368169]]}, "relaxed_by_dft_angstrom": {"symbols": ["Cu", "Cu", "Cu", "Cu", "Cu", "Cu", "Cu", "Cu", "Cu", "Cu", "Cu", "Cu", "Cu", "Cu", "Cu", "Cu", "Cu", "Cu", "Cu", "Cu", "Cu", "Cu", "Cu", "Cu", "Cu", "Cu", "Cu", "Cu", "Cu", "Cu", "Cu", "Cu", "Cu", "Cu", "Cu", "Cu", "Cu", "Cu", "Cu", "Cu", "Cu", "Cu", "Cu", "Cu", "Cu", "Cu", "Cu", "Cu", "Cu", "Cu", "Cu", "Cu", "Cu", "Cu", "Cu", "Cu", "Cu", "Cu", "Cu", "Cu", "Cu", "Cu", "Cu", "Cu", "Cu", "Cu", "Cu", "Cu", "Cu", "Cu", "Cu", "Cu", "Cu", "Cu", "Cu", "Cu", "K", "Cu", "Cu", "Cu", "Cu", "Cu", "Cu", "Cu", "Cu", "Cu", "Cu", "Cu"], "cell": [[7.1536, 0.0, 0.0], [0.0, 7.997968, 0.0], [1.758593, 0.866447, 18.300013]], "positions": [[3.564604, 0.919586, 14.136619], [5.347066, 2.479637, 15.252813], [3.557608, 4.076023, 15.750964], [3.550029, 1.652165, 16.6597], [5.344837, 3.300093, 17.478241], [7.162358, 0.039668, -0.003468], [1.797267, 1.613803, 0.732892], [3.58369, 3.261383, 1.491859], [3.582368, 0.726848, 2.392752], [1.973966, 2.366068, 3.022663], [1.814761, 8.017955, 4.191057], [5.353598, 2.447007, 13.014398], [3.56792, 4.037735, 12.498373], [3.570865, 1.601598, 11.611265], [5.35881, 3.254368, 10.78492], [1.779183, 0.839498, 10.035932], [3.571187, 2.441518, 9.242754], [5.36537, 4.05029, 8.456096], [1.784547, 1.640949, 7.661239], [3.572584, 3.277727, 6.897405], [3.574159, 0.746486, 5.979758], [1.959084, 2.380366, 5.373407], [5.35247, 4.928456, 14.124629], [7.13621, 6.497864, 15.249817], [5.347418, 8.077739, 15.795383], [5.346396, 5.64967, 16.636487], [7.159865, 7.316721, 17.500759], [1.792987, 4.017278, -0.106187], [3.584602, 5.658748, 0.661123], [5.370052, 7.267379, 1.579921], [5.287893, 4.84073, 2.24745], [3.58393, 6.381724, 3.045403], [3.578296, 4.046563, 4.19157], [7.145227, 6.450956, 13.002642], [5.354216, 8.033953, 12.497454], [5.358566, 5.61239, 11.599892], [7.146109, 7.263603, 10.759464], [3.570559, 4.843452, 10.044357], [5.378382, 6.458704, 9.213564], [7.1485, 8.062397, 8.373134], [3.572105, 5.690031, 7.714986], [5.359348, 7.285807, 6.806032], [5.275445, 4.863785, 6.118495], [3.573432, 6.402849, 5.333415], [7.138324, 0.922637, 14.141094], [1.769519, 2.482699, 15.235378], [7.137178, 4.075637, 15.753073], [7.141708, 1.652235, 16.661467], [1.76873, 3.289969, 17.458392], [3.585766, 0.039317, -0.053688], [5.37254, 1.615952, 0.733565], [7.161872, 3.215243, 1.477947], [7.158867, 0.94616, 2.500308], [5.190163, 2.365619, 3.023479], [5.341595, 8.018042, 4.192105], [1.782338, 2.446985, 13.001367], [7.143862, 4.037469, 12.49911], [7.143045, 1.599951, 11.624224], [1.780008, 3.255512, 10.778561], [5.36041, 0.838049, 10.035026], [7.146745, 2.4268, 9.263796], [1.777261, 4.051401, 8.454494], [5.359543, 1.639679, 7.660597], [7.149125, 3.230995, 6.916912], [7.151139, 0.958007, 5.886955], [5.189485, 2.381146, 5.373784], [1.774117, 4.930941, 14.123923], [3.557465, 6.497738, 15.249468], [1.770481, 8.084181, 15.789307], [1.768978, 5.655677, 16.646517], [3.530201, 7.317733, 17.499962], [5.378777, 4.017333, -0.105329], [7.162129, 5.607618, 0.764587], [1.797783, 7.266409, 1.579698], [1.87921, 4.840689, 2.250091], [7.159535, 6.597173, 3.010311], [7.154692, 4.041706, 4.193581], [3.566638, 6.448818, 13.002065], [1.780031, 8.033815, 12.49563], [1.778342, 5.610239, 11.597968], [3.569407, 7.254675, 10.758996], [7.14573, 4.847214, 10.036175], [1.762897, 6.458751, 9.213427], [3.571198, 8.069123, 8.412242], [7.148494, 5.638237, 7.618985], [1.786695, 7.287083, 6.805604], [1.871154, 4.864652, 6.119143], [7.151171, 6.61278, 5.369994]]}}, {"cell": "clean Σ9(221) tilt boundary", "dft_version": "0.2.0", "k_mesh": [4, 4, 2], "energy_eV": -636592.3994712739, "stress_GPa": [[0.9708, -0.0, -0.0], [-0.0, -0.3315, -0.0619], [-0.0, -0.0619, -0.0917]], "total_site_moment_bohr_magnetons": 0.0, "start_made_by": "relaxation in the learned potential PET-OMat", "start_angstrom": {"symbols": ["Cu", "Cu", "Cu", "Cu", "Cu", "Cu", "Cu", "Cu", "Cu", "Cu", "Cu", "Cu", "Cu", "Cu", "Cu", "Cu", "Cu", "Cu", "Cu", "Cu", "Cu", "Cu", "Cu", "Cu", "Cu", "Cu", "Cu", "Cu", "Cu", "Cu", "Cu", "Cu", "Cu", "Cu", "Cu", "Cu", "Cu", "Cu", "Cu", "Cu", "Cu", "Cu", "Cu", "Cu", "Cu", "Cu", "Cu", "Cu", "Cu", "Cu", "Cu", "Cu", "Cu", "Cu", "Cu", "Cu", "Cu", "Cu", "Cu", "Cu", "Cu", "Cu", "Cu", "Cu", "Cu", "Cu", "Cu", "Cu", "Cu", "Cu", "Cu", "Cu", "Cu", "Cu", "Cu", "Cu", "Cu", "Cu", "Cu", "Cu", "Cu", "Cu", "Cu", "Cu", "Cu", "Cu", "Cu", "Cu", "Cu", "Cu", "Cu", "Cu", "Cu", "Cu", "Cu", "Cu"], "cell": [[7.587539, -0.0, -0.0], [-0.0, 7.587539, -0.0], [-0.0, 2.402721, 19.598203]], "positions": [[5.68812, 9.375625, 15.15162], [6.95271, 3.921961, 15.783178], [5.68812, 6.052104, 16.300645], [6.95271, 8.132839, 16.919518], [5.68812, 2.650113, 17.546011], [6.95271, 4.77967, 18.116128], [5.68812, 6.873918, 18.711357], [6.95271, 8.972831, 19.317715], [0.629761, 1.107482, 0.306869], [1.894351, 3.206395, 0.913228], [0.629761, 5.300643, 1.508456], [1.894351, 7.430201, 2.078573], [0.629761, 1.947474, 2.705067], [1.894351, 4.02821, 3.323939], [0.629761, 6.158352, 3.841406], [1.894351, 0.704688, 4.472964], [6.95271, 7.332763, 14.467547], [6.95271, 3.095107, 13.490438], [5.68812, 5.159107, 13.942937], [0.629761, 6.926762, 12.363475], [6.95271, 8.973816, 11.868933], [0.629761, 3.618457, 11.425226], [6.95271, 5.651525, 10.679329], [0.629761, 7.741264, 10.023437], [6.95271, 2.33905, 9.601147], [0.629761, 4.428788, 8.945255], [6.95271, 6.461857, 8.199358], [0.629761, 1.106497, 7.755652], [6.95271, 3.153552, 7.26111], [1.894351, 4.921206, 5.681647], [0.629761, 6.985206, 6.134146], [0.629761, 2.74755, 5.157038], [0.629761, 9.375625, 15.15162], [1.894351, 3.921961, 15.783178], [0.629761, 6.052104, 16.300645], [1.894351, 8.132839, 16.919518], [0.629761, 2.650113, 17.546011], [1.894351, 4.77967, 18.116128], [0.629761, 6.873918, 18.711357], [1.894351, 8.972831, 19.317715], [3.15894, 1.107482, 0.306869], [4.42353, 3.206395, 0.913228], [3.15894, 5.300643, 1.508456], [4.42353, 7.430201, 2.078573], [3.15894, 1.947474, 2.705067], [4.42353, 4.02821, 3.323939], [3.15894, 6.158352, 3.841406], [4.42353, 0.704688, 4.472964], [1.894351, 7.332763, 14.467547], [1.894351, 3.095107, 13.490438], [0.629761, 5.159107, 13.942937], [3.15894, 6.926762, 12.363475], [1.894351, 8.973816, 11.868933], [3.15894, 3.618457, 11.425226], [1.894351, 5.651525, 10.679329], [3.15894, 7.741264, 10.023437], [1.894351, 2.33905, 9.601147], [3.15894, 4.428788, 8.945255], [1.894351, 6.461857, 8.199358], [3.15894, 1.106497, 7.755652], [1.894351, 3.153552, 7.26111], [4.42353, 4.921206, 5.681647], [3.15894, 6.985206, 6.134146], [3.15894, 2.74755, 5.157038], [3.15894, 9.375625, 15.15162], [4.42353, 3.921961, 15.783178], [3.15894, 6.052104, 16.300645], [4.42353, 8.132839, 16.919518], [3.15894, 2.650113, 17.546011], [4.42353, 4.77967, 18.116128], [3.15894, 6.873918, 18.711357], [4.42353, 8.972831, 19.317715], [5.68812, 1.107482, 0.306869], [6.95271, 3.206395, 0.913228], [5.68812, 5.300643, 1.508456], [6.95271, 7.430201, 2.078573], [5.68812, 1.947474, 2.705067], [6.95271, 4.02821, 3.323939], [5.68812, 6.158352, 3.841406], [6.95271, 0.704688, 4.472964], [4.42353, 7.332763, 14.467547], [4.42353, 3.095107, 13.490438], [3.15894, 5.159107, 13.942937], [5.68812, 6.926762, 12.363475], [4.42353, 8.973816, 11.868933], [5.68812, 3.618457, 11.425226], [4.42353, 5.651525, 10.679329], [5.68812, 7.741264, 10.023437], [4.42353, 2.33905, 9.601147], [5.68812, 4.428788, 8.945255], [4.42353, 6.461857, 8.199358], [5.68812, 1.106497, 7.755652], [4.42353, 3.153552, 7.26111], [6.95271, 4.921206, 5.681647], [5.68812, 6.985206, 6.134146], [5.68812, 2.74755, 5.157038]]}, "relaxed_by_dft_angstrom": {"symbols": ["Cu", "Cu", "Cu", "Cu", "Cu", "Cu", "Cu", "Cu", "Cu", "Cu", "Cu", "Cu", "Cu", "Cu", "Cu", "Cu", "Cu", "Cu", "Cu", "Cu", "Cu", "Cu", "Cu", "Cu", "Cu", "Cu", "Cu", "Cu", "Cu", "Cu", "Cu", "Cu", "Cu", "Cu", "Cu", "Cu", "Cu", "Cu", "Cu", "Cu", "Cu", "Cu", "Cu", "Cu", "Cu", "Cu", "Cu", "Cu", "Cu", "Cu", "Cu", "Cu", "Cu", "Cu", "Cu", "Cu", "Cu", "Cu", "Cu", "Cu", "Cu", "Cu", "Cu", "Cu", "Cu", "Cu", "Cu", "Cu", "Cu", "Cu", "Cu", "Cu", "Cu", "Cu", "Cu", "Cu", "Cu", "Cu", "Cu", "Cu", "Cu", "Cu", "Cu", "Cu", "Cu", "Cu", "Cu", "Cu", "Cu", "Cu", "Cu", "Cu", "Cu", "Cu", "Cu", "Cu"], "cell": [[7.587539, 0.0, 0.0], [0.0, 7.587539, 0.0], [0.0, 2.402721, 19.598203]], "positions": [[5.68812, 9.375625, 15.15162], [6.95271, 3.921961, 15.783178], [5.68812, 6.052104, 16.300645], [6.95271, 8.132839, 16.919518], [5.68812, 2.650113, 17.546011], [6.95271, 4.77967, 18.116128], [5.68812, 6.873918, 18.711357], [6.95271, 8.972831, 19.317715], [0.629761, 1.107482, 0.306869], [1.894351, 3.206395, 0.913228], [0.629761, 5.300643, 1.508456], [1.894351, 7.430201, 2.078573], [0.629761, 1.947474, 2.705067], [1.894351, 4.02821, 3.323939], [0.629761, 6.158352, 3.841406], [1.894351, 0.704688, 4.472964], [6.95271, 7.332763, 14.467547], [6.95271, 3.095107, 13.490438], [5.68812, 5.159107, 13.942937], [0.629761, 6.926762, 12.363475], [6.95271, 8.973816, 11.868933], [0.629761, 3.618457, 11.425226], [6.95271, 5.651525, 10.679329], [0.629761, 7.741264, 10.023437], [6.95271, 2.33905, 9.601147], [0.629761, 4.428788, 8.945255], [6.95271, 6.461857, 8.199358], [0.629761, 1.106497, 7.755652], [6.95271, 3.153552, 7.26111], [1.894351, 4.921206, 5.681647], [0.629761, 6.985206, 6.134146], [0.629761, 2.74755, 5.157038], [0.629761, 9.375625, 15.15162], [1.894351, 3.921961, 15.783178], [0.629761, 6.052104, 16.300645], [1.894351, 8.132839, 16.919518], [0.629761, 2.650113, 17.546011], [1.894351, 4.77967, 18.116128], [0.629761, 6.873918, 18.711357], [1.894351, 8.972831, 19.317715], [3.15894, 1.107482, 0.306869], [4.42353, 3.206395, 0.913228], [3.15894, 5.300643, 1.508456], [4.42353, 7.430201, 2.078573], [3.15894, 1.947474, 2.705067], [4.42353, 4.02821, 3.323939], [3.15894, 6.158352, 3.841406], [4.42353, 0.704688, 4.472964], [1.894351, 7.332763, 14.467547], [1.894351, 3.095107, 13.490438], [0.629761, 5.159107, 13.942937], [3.15894, 6.926762, 12.363475], [1.894351, 8.973816, 11.868933], [3.15894, 3.618457, 11.425226], [1.894351, 5.651525, 10.679329], [3.15894, 7.741264, 10.023437], [1.894351, 2.33905, 9.601147], [3.15894, 4.428788, 8.945255], [1.894351, 6.461857, 8.199358], [3.15894, 1.106497, 7.755652], [1.894351, 3.153552, 7.26111], [4.42353, 4.921206, 5.681647], [3.15894, 6.985206, 6.134146], [3.15894, 2.74755, 5.157038], [3.15894, 9.375625, 15.15162], [4.42353, 3.921961, 15.783178], [3.15894, 6.052104, 16.300645], [4.42353, 8.132839, 16.919518], [3.15894, 2.650113, 17.546011], [4.42353, 4.77967, 18.116128], [3.15894, 6.873918, 18.711357], [4.42353, 8.972831, 19.317715], [5.68812, 1.107482, 0.306869], [6.95271, 3.206395, 0.913228], [5.68812, 5.300643, 1.508456], [6.95271, 7.430201, 2.078573], [5.68812, 1.947474, 2.705067], [6.95271, 4.02821, 3.323939], [5.68812, 6.158352, 3.841406], [6.95271, 0.704688, 4.472964], [4.42353, 7.332763, 14.467547], [4.42353, 3.095107, 13.490438], [3.15894, 5.159107, 13.942937], [5.68812, 6.926762, 12.363475], [4.42353, 8.973816, 11.868933], [5.68812, 3.618457, 11.425226], [4.42353, 5.651525, 10.679329], [5.68812, 7.741264, 10.023437], [4.42353, 2.33905, 9.601147], [5.68812, 4.428788, 8.945255], [4.42353, 6.461857, 8.199358], [5.68812, 1.106497, 7.755652], [4.42353, 3.153552, 7.26111], [6.95271, 4.921206, 5.681647], [5.68812, 6.985206, 6.134146], [5.68812, 2.74755, 5.157038]]}}, {"cell": "Σ9(221) tilt boundary with one K", "site": "interstitial, with like sites only 2.53 Å apart, 20 neighbours at 2.72–3.68 Å and the next at 3.91", "energy_from_the_grain_eV": -1.612, "k_mesh": [4, 4, 2], "energy_eV": -638131.5581988806, "stress_GPa": [[-1.2426, 0.3813, -0.905], [0.3813, -5.1857, -0.7604], [-0.905, -0.7604, -6.9595]], "total_site_moment_bohr_magnetons": 0.0, "start_made_by": "relaxation in the learned potential PET-OMat", "start_angstrom": {"symbols": ["Cu", "Cu", "Cu", "Cu", "Cu", "Cu", "Cu", "Cu", "Cu", "Cu", "Cu", "Cu", "Cu", "Cu", "Cu", "Cu", "Cu", "Cu", "Cu", "Cu", "Cu", "Cu", "Cu", "Cu", "Cu", "Cu", "Cu", "Cu", "Cu", "Cu", "Cu", "Cu", "Cu", "Cu", "Cu", "Cu", "Cu", "Cu", "Cu", "Cu", "Cu", "Cu", "Cu", "Cu", "Cu", "Cu", "Cu", "Cu", "Cu", "Cu", "Cu", "Cu", "Cu", "Cu", "Cu", "Cu", "Cu", "Cu", "Cu", "Cu", "Cu", "Cu", "Cu", "Cu", "Cu", "Cu", "Cu", "Cu", "Cu", "Cu", "Cu", "Cu", "Cu", "Cu", "Cu", "Cu", "Cu", "Cu", "Cu", "Cu", "Cu", "Cu", "Cu", "Cu", "Cu", "Cu", "Cu", "Cu", "Cu", "Cu", "Cu", "Cu", "Cu", "Cu", "Cu", "Cu", "K"], "cell": [[7.587539, 0.0, 0.0], [0.0, 7.587539, 0.0], [0.0, 2.402721, 19.598203]], "positions": [[5.940777, 9.527658, 15.396289], [7.118064, 4.003905, 16.126309], [5.931545, 6.096274, 16.550666], [7.129052, 8.184738, 17.081207], [5.797839, 2.692487, 17.710505], [7.090177, 4.845259, 18.334254], [5.794974, 6.926461, 18.845637], [7.0412, 9.006351, 19.440045], [0.706015, 1.138804, 0.454196], [1.948841, 3.231826, 0.978363], [0.670252, 5.314357, 1.564191], [1.918827, 7.430367, 2.15169], [0.630068, 1.943285, 2.768216], [1.875967, 4.025948, 3.335886], [0.612949, 6.135392, 3.855605], [1.839332, 0.682553, 4.513075], [6.888389, 7.422855, 14.6285], [7.569449, 1.865818, 13.444004], [4.858844, 5.928513, 14.483696], [0.389137, 7.089803, 12.336744], [6.482853, 8.948704, 11.550519], [0.368383, 3.405968, 11.128193], [6.753473, 5.616849, 10.553566], [0.395796, 7.692596, 9.934552], [6.707424, 2.259158, 9.371515], [0.451334, 4.38564, 8.825794], [6.800595, 6.414352, 8.120656], [0.407091, 1.039406, 7.625078], [6.788782, 3.099097, 7.155287], [1.85129, 4.869997, 5.678226], [0.569989, 6.901215, 6.102555], [0.539679, 2.729995, 5.110414], [0.83854, 9.608825, 15.549412], [2.063381, 4.015811, 15.948592], [0.840767, 6.175759, 16.257516], [2.084361, 8.168409, 17.045289], [0.781321, 2.717769, 17.796926], [2.006349, 4.856489, 18.220667], [0.747571, 6.918161, 18.793317], [1.995259, 8.986116, 19.431925], [3.221687, 1.13763, 0.39517], [4.478675, 3.218257, 0.982449], [3.20532, 5.305801, 1.558316], [4.43873, 7.437313, 2.138422], [3.155658, 1.939052, 2.745482], [4.404178, 4.019766, 3.337625], [3.141133, 6.130038, 3.847131], [4.366921, 0.680953, 4.511123], [1.849223, 7.921875, 14.252951], [2.346641, 2.991907, 13.51407], [2.392221, 5.60707, 14.251763], [2.92825, 6.928896, 12.287082], [1.653926, 9.004218, 11.739372], [2.846978, 3.493724, 11.103398], [1.641014, 5.60292, 10.655126], [2.917269, 7.693874, 9.922954], [1.670529, 2.212134, 9.407119], [2.951104, 4.386269, 8.785852], [1.731594, 6.424913, 8.160361], [2.947178, 1.039724, 7.614868], [1.711436, 3.073859, 7.170313], [4.377212, 4.877284, 5.66937], [3.077649, 6.902962, 6.086983], [3.066476, 2.725099, 5.10948], [3.344367, 9.565286, 15.430093], [4.610679, 3.991346, 15.834645], [3.348822, 6.122493, 16.433541], [4.604228, 8.165143, 16.996403], [3.293503, 2.710671, 17.706414], [4.546121, 4.815338, 18.214447], [3.284015, 6.909217, 18.801575], [4.512568, 8.998245, 19.41082], [5.751537, 1.131389, 0.414006], [7.006485, 3.236886, 1.022901], [5.723669, 5.31843, 1.574255], [6.970932, 7.438481, 2.159966], [5.68619, 1.936938, 2.759526], [6.930779, 4.029038, 3.350568], [5.664759, 6.138736, 3.850326], [6.900373, 0.683175, 4.526888], [4.421903, 8.117118, 13.983321], [4.93511, 2.814334, 13.471708], [3.955278, 4.786887, 12.688218], [5.471831, 6.821652, 12.251113], [4.085057, 9.00273, 11.696239], [5.434197, 3.560569, 11.149827], [4.186882, 5.631635, 10.469678], [5.42994, 7.660959, 9.843913], [4.202832, 2.245016, 9.416565], [5.505757, 4.395637, 8.779544], [4.253951, 6.402578, 8.092614], [5.468586, 1.059239, 7.579619], [4.2399, 3.090134, 7.169267], [6.908409, 4.885467, 5.667226], [5.618738, 6.900179, 6.089412], [5.593441, 2.725016, 5.11579], [7.319506, 4.673372, 13.508287]]}, "relaxed_by_dft_angstrom": {"symbols": ["Cu", "Cu", "Cu", "Cu", "Cu", "Cu", "Cu", "Cu", "Cu", "Cu", "Cu", "Cu", "Cu", "Cu", "Cu", "Cu", "Cu", "Cu", "Cu", "Cu", "Cu", "Cu", "Cu", "Cu", "Cu", "Cu", "Cu", "Cu", "Cu", "Cu", "Cu", "Cu", "Cu", "Cu", "Cu", "Cu", "Cu", "Cu", "Cu", "Cu", "Cu", "Cu", "Cu", "Cu", "Cu", "Cu", "Cu", "Cu", "Cu", "Cu", "Cu", "Cu", "Cu", "Cu", "Cu", "Cu", "Cu", "Cu", "Cu", "Cu", "Cu", "Cu", "Cu", "Cu", "Cu", "Cu", "Cu", "Cu", "Cu", "Cu", "Cu", "Cu", "Cu", "Cu", "Cu", "Cu", "Cu", "Cu", "Cu", "Cu", "Cu", "Cu", "Cu", "Cu", "Cu", "Cu", "Cu", "Cu", "Cu", "Cu", "Cu", "Cu", "Cu", "Cu", "Cu", "Cu", "K"], "cell": [[7.587539, 0.0, 0.0], [0.0, 7.587539, 0.0], [0.0, 2.402721, 19.598203]], "positions": [[5.935776, 9.529805, 15.39612], [7.110207, 4.007045, 16.121748], [5.931603, 6.101829, 16.547882], [7.129306, 8.187866, 17.081343], [5.797379, 2.696793, 17.707805], [7.09356, 4.851727, 18.326831], [5.793855, 6.929886, 18.843616], [7.03983, 9.010477, 19.438384], [0.70589, 1.139997, 0.450783], [1.947637, 3.232092, 0.977908], [0.668166, 5.313803, 1.563777], [1.919282, 7.428668, 2.152418], [0.632003, 1.941752, 2.766483], [1.878203, 4.026324, 3.334483], [0.617509, 6.135371, 3.859844], [1.84473, 0.680645, 4.511545], [6.880995, 7.431923, 14.628639], [7.563689, 1.860972, 13.447142], [4.882535, 5.908962, 14.474706], [0.37566, 7.095034, 12.323334], [6.480709, 8.95745, 11.553918], [0.364949, 3.407023, 11.113356], [6.75001, 5.617811, 10.552283], [0.392321, 7.69852, 9.935112], [6.701926, 2.259765, 9.370209], [0.446222, 4.383772, 8.824385], [6.799893, 6.41723, 8.128698], [0.396702, 1.036416, 7.628876], [6.780593, 3.094746, 7.154713], [1.865745, 4.865914, 5.674572], [0.582622, 6.89771, 6.107926], [0.543989, 2.73307, 5.106993], [0.837265, 9.613101, 15.547578], [2.057411, 4.019121, 15.946053], [0.841748, 6.177073, 16.261448], [2.083837, 8.1702, 17.043723], [0.778295, 2.722853, 17.791328], [2.007185, 4.861286, 18.217477], [0.746352, 6.922505, 18.791708], [1.992473, 8.989956, 19.429727], [3.220801, 1.139613, 0.39454], [4.478024, 3.217948, 0.984735], [3.202763, 5.306397, 1.557086], [4.441498, 7.435988, 2.135463], [3.157842, 1.936467, 2.745926], [4.406209, 4.020205, 3.335698], [3.146702, 6.129366, 3.849212], [4.373612, 0.676712, 4.50679], [1.827565, 7.917628, 14.247769], [2.358787, 2.970004, 13.508658], [2.426249, 5.621081, 14.269958], [2.9164, 6.922503, 12.285852], [1.646034, 9.004086, 11.736619], [2.84172, 3.495091, 11.102868], [1.639862, 5.605113, 10.642147], [2.917593, 7.694724, 9.925422], [1.668465, 2.212388, 9.405157], [2.949887, 4.38509, 8.789198], [1.732887, 6.425212, 8.169192], [2.938037, 1.036524, 7.616602], [1.705301, 3.071503, 7.172122], [4.390672, 4.873061, 5.667833], [3.087643, 6.899769, 6.088773], [3.070516, 2.726315, 5.106563], [3.340874, 9.567814, 15.43009], [4.605517, 3.992093, 15.84249], [3.35857, 6.122496, 16.440123], [4.602189, 8.173324, 17.003029], [3.289037, 2.715177, 17.704868], [4.546594, 4.818913, 18.218001], [3.283214, 6.913273, 18.80326], [4.51176, 9.001865, 19.410116], [5.754147, 1.134891, 0.410502], [7.005477, 3.237911, 1.020126], [5.723123, 5.317698, 1.57425], [6.972207, 7.436591, 2.161226], [5.689956, 1.933504, 2.759316], [6.932887, 4.02865, 3.349779], [5.668948, 6.137817, 3.854215], [6.907607, 0.681015, 4.529038], [4.400451, 8.097368, 14.000852], [4.933382, 2.803064, 13.469438], [3.952065, 4.780419, 12.689997], [5.463401, 6.829169, 12.249865], [4.080414, 8.998405, 11.704612], [5.429103, 3.560041, 11.145821], [4.18554, 5.629223, 10.473512], [5.427435, 7.66415, 9.851015], [4.197771, 2.244885, 9.420023], [5.501895, 4.395491, 8.781864], [4.253785, 6.405644, 8.100305], [5.457414, 1.054043, 7.586681], [4.234098, 3.087262, 7.172477], [6.921641, 4.882261, 5.665215], [5.62995, 6.898096, 6.092638], [5.595239, 2.727089, 5.110775], [7.358464, 4.67292, 13.499992]]}}, {"cell": "Σ9(221) tilt boundary with one K", "site": "in place of one Cu, 0.6 Å from site 3, with like sites only 2.53 Å apart, 17 neighbours at 2.54–3.46 Å and the next at 3.74", "energy_from_the_grain_eV": -1.395, "k_mesh": [4, 4, 2], "energy_eV": -631500.813181226, "stress_GPa": [[-0.9359, -0.0, -0.0], [-0.0, -2.2011, 0.0182], [-0.0, 0.0182, -2.9296]], "total_site_moment_bohr_magnetons": 0.0, "start_made_by": "relaxation in the learned potential PET-OMat", "start_angstrom": {"symbols": ["Cu", "Cu", "Cu", "Cu", "Cu", "Cu", "Cu", "Cu", "Cu", "Cu", "Cu", "Cu", "Cu", "Cu", "Cu", "Cu", "Cu", "Cu", "Cu", "Cu", "Cu", "Cu", "Cu", "Cu", "Cu", "Cu", "Cu", "Cu", "Cu", "Cu", "Cu", "Cu", "Cu", "Cu", "Cu", "Cu", "Cu", "Cu", "Cu", "Cu", "Cu", "Cu", "Cu", "Cu", "Cu", "Cu", "Cu", "Cu", "Cu", "Cu", "Cu", "Cu", "Cu", "Cu", "Cu", "Cu", "Cu", "Cu", "Cu", "Cu", "Cu", "Cu", "Cu", "Cu", "Cu", "Cu", "Cu", "Cu", "Cu", "Cu", "Cu", "Cu", "Cu", "Cu", "Cu", "Cu", "Cu", "Cu", "Cu", "Cu", "Cu", "Cu", "Cu", "Cu", "K", "Cu", "Cu", "Cu", "Cu", "Cu", "Cu", "Cu", "Cu", "Cu", "Cu", "Cu"], "cell": [[7.587539, 0.0, 0.0], [0.0, 7.587539, 0.0], [0.0, 2.402721, 19.598203]], "positions": [[5.669386, 9.46137, 15.186176], [6.979603, 3.920167, 15.853628], [5.715204, 6.096626, 16.478647], [6.955058, 8.189104, 16.901644], [5.694876, 2.692792, 17.612736], [6.969462, 4.80818, 18.169119], [5.692542, 6.940168, 18.772525], [6.955199, 9.011091, 19.342385], [0.630705, 1.135499, 0.337219], [1.890716, 3.259214, 0.921169], [0.630705, 5.346593, 1.507997], [1.894751, 7.464036, 2.10467], [0.630705, 1.995758, 2.688049], [1.893865, 4.092927, 3.313513], [0.630705, 6.182675, 3.853006], [1.894638, 0.759633, 4.458359], [6.943866, 7.439811, 14.347348], [6.924538, 3.14613, 13.467171], [5.772714, 5.25131, 14.249272], [0.630705, 6.762438, 12.245374], [7.048375, 8.903359, 11.872867], [0.630705, 3.601225, 11.402267], [6.99826, 5.555451, 10.418378], [0.630705, 7.699575, 9.985015], [6.93893, 2.310362, 9.61231], [0.630705, 4.312429, 8.720172], [6.960937, 6.402992, 8.096037], [0.630705, 1.04217, 7.791782], [6.945803, 2.981176, 7.146876], [1.896008, 4.942686, 5.756003], [0.630705, 7.035263, 6.084892], [0.630705, 2.817995, 5.066608], [0.630705, 9.423468, 15.120425], [1.869345, 3.920167, 15.853628], [0.630705, 6.11115, 16.283113], [1.89389, 8.189104, 16.901644], [0.630705, 2.662129, 17.583755], [1.879487, 4.80818, 18.169119], [0.630705, 6.925527, 18.695155], [1.89375, 9.011091, 19.342385], [3.155466, 1.148099, 0.355924], [4.424474, 3.264196, 0.94989], [3.159169, 5.355583, 1.537322], [4.424474, 7.471545, 2.118758], [3.157593, 2.000256, 2.699743], [4.424474, 4.09802, 3.329614], [3.159611, 6.187746, 3.873456], [4.424474, 0.76258, 4.464762], [1.905082, 7.439811, 14.347348], [1.92441, 3.14613, 13.467171], [0.630705, 5.187568, 13.99586], [3.060427, 6.410838, 12.273777], [1.800573, 8.903359, 11.872867], [3.132988, 3.683794, 11.362949], [1.850688, 5.555451, 10.418378], [3.131118, 7.651697, 10.040769], [1.910019, 2.310362, 9.61231], [3.162954, 4.333487, 8.737994], [1.888011, 6.402992, 8.096037], [3.161068, 1.030292, 7.846153], [1.903146, 2.981176, 7.146876], [4.424474, 4.947426, 5.776666], [3.161748, 7.051117, 6.105261], [3.15986, 2.820872, 5.068021], [3.179562, 9.46137, 15.186176], [4.424474, 3.963503, 15.90852], [3.133744, 6.096626, 16.478647], [4.424474, 8.210939, 16.993722], [3.154073, 2.692792, 17.612736], [4.424474, 4.819326, 18.214865], [3.156407, 6.940168, 18.772525], [4.424474, 9.029651, 19.371482], [5.693483, 1.148099, 0.355924], [6.958233, 3.259214, 0.921169], [5.689779, 5.355583, 1.537322], [6.954198, 7.464036, 2.10467], [5.691355, 2.000256, 2.699743], [6.955083, 4.092927, 3.313513], [5.689338, 6.187746, 3.873456], [6.95431, 0.759633, 4.458359], [4.424474, 7.2498, 14.715758], [4.424474, 3.509093, 13.500927], [3.076234, 5.25131, 14.249272], [5.788522, 6.410838, 12.273777], [4.424474, 8.777807, 12.432401], [5.715961, 3.683794, 11.362949], [4.424474, 5.567644, 10.45402], [5.71783, 7.651697, 10.040769], [4.424474, 2.312798, 9.612549], [5.685994, 4.333487, 8.737994], [4.424474, 6.422066, 8.130901], [5.687881, 1.030292, 7.846153], [4.424474, 2.976531, 7.148864], [6.95294, 4.942686, 5.756003], [5.6872, 7.051117, 6.105261], [5.689089, 2.820872, 5.068021]]}, "relaxed_by_dft_angstrom": {"symbols": ["Cu", "Cu", "Cu", "Cu", "Cu", "Cu", "Cu", "Cu", "Cu", "Cu", "Cu", "Cu", "Cu", "Cu", "Cu", "Cu", "Cu", "Cu", "Cu", "Cu", "Cu", "Cu", "Cu", "Cu", "Cu", "Cu", "Cu", "Cu", "Cu", "Cu", "Cu", "Cu", "Cu", "Cu", "Cu", "Cu", "Cu", "Cu", "Cu", "Cu", "Cu", "Cu", "Cu", "Cu", "Cu", "Cu", "Cu", "Cu", "Cu", "Cu", "Cu", "Cu", "Cu", "Cu", "Cu", "Cu", "Cu", "Cu", "Cu", "Cu", "Cu", "Cu", "Cu", "Cu", "Cu", "Cu", "Cu", "Cu", "Cu", "Cu", "Cu", "Cu", "Cu", "Cu", "Cu", "Cu", "Cu", "Cu", "Cu", "Cu", "Cu", "Cu", "Cu", "Cu", "K", "Cu", "Cu", "Cu", "Cu", "Cu", "Cu", "Cu", "Cu", "Cu", "Cu", "Cu"], "cell": [[7.587539, 0.0, 0.0], [0.0, 7.587539, 0.0], [0.0, 2.402721, 19.598203]], "positions": [[5.671315, 9.466333, 15.185955], [6.977332, 3.923563, 15.846077], [5.716338, 6.10004, 16.464044], [6.9557, 8.196275, 16.904174], [5.695541, 2.696985, 17.610506], [6.967165, 4.813982, 18.166858], [5.692249, 6.942922, 18.764897], [6.955584, 9.016384, 19.343649], [0.630705, 1.136706, 0.332382], [1.891962, 3.259274, 0.92119], [0.630705, 5.347061, 1.509217], [1.895124, 7.466403, 2.106427], [0.630705, 1.994367, 2.687587], [1.894661, 4.093554, 3.311733], [0.630705, 6.186289, 3.855628], [1.895097, 0.756461, 4.460549], [6.943103, 7.428595, 14.379446], [6.929243, 3.153643, 13.460181], [5.759618, 5.245007, 14.231521], [0.630705, 6.772621, 12.261635], [7.047909, 8.901486, 11.868758], [0.630705, 3.579825, 11.379476], [6.997764, 5.55472, 10.437215], [0.630705, 7.693281, 9.99077], [6.933064, 2.295202, 9.607497], [0.630705, 4.302375, 8.747628], [6.962022, 6.393495, 8.103147], [0.630705, 1.038023, 7.798655], [6.94939, 2.987767, 7.154522], [1.894024, 4.938022, 5.741317], [0.630705, 7.030721, 6.091103], [0.630705, 2.818093, 5.063551], [0.630705, 9.427817, 15.118368], [1.871616, 3.923563, 15.846077], [0.630705, 6.108694, 16.298018], [1.893249, 8.196275, 16.904174], [0.630705, 2.669599, 17.577423], [1.881784, 4.813982, 18.166858], [0.630705, 6.930776, 18.699884], [1.893365, 9.016384, 19.343649], [3.156204, 1.150642, 0.353696], [4.424474, 3.264315, 0.949262], [3.159427, 5.355636, 1.532765], [4.424474, 7.472852, 2.119876], [3.158246, 1.999796, 2.703293], [4.424474, 4.099471, 3.328403], [3.159199, 6.189284, 3.872549], [4.424474, 0.759134, 4.468249], [1.905845, 7.428595, 14.379446], [1.919705, 3.153643, 13.460181], [0.630705, 5.195915, 14.011389], [3.044202, 6.439156, 12.280753], [1.801039, 8.901486, 11.868758], [3.134, 3.674213, 11.351303], [1.851184, 5.55472, 10.437215], [3.126888, 7.645732, 10.023248], [1.915884, 2.295202, 9.607497], [3.163432, 4.33268, 8.757338], [1.886926, 6.393495, 8.103147], [3.163105, 1.030219, 7.832074], [1.899558, 2.987767, 7.154522], [4.424474, 4.943115, 5.761762], [3.161806, 7.036806, 6.108139], [3.159383, 2.822269, 5.069394], [3.177634, 9.466333, 15.185955], [4.424474, 3.966758, 15.907316], [3.13261, 6.10004, 16.464044], [4.424474, 8.215306, 16.989986], [3.153408, 2.696985, 17.610506], [4.424474, 4.82739, 18.209266], [3.156699, 6.942922, 18.764897], [4.424474, 9.033118, 19.37025], [5.692745, 1.150642, 0.353696], [6.956986, 3.259274, 0.92119], [5.689521, 5.355636, 1.532765], [6.953824, 7.466403, 2.106427], [5.690702, 1.999796, 2.703293], [6.954288, 4.093554, 3.311733], [5.68975, 6.189284, 3.872549], [6.953852, 0.756461, 4.460549], [4.424474, 7.255883, 14.712441], [4.424474, 3.484116, 13.508238], [3.08933, 5.245007, 14.231521], [5.804747, 6.439156, 12.280753], [4.424474, 8.773533, 12.421033], [5.714948, 3.674213, 11.351303], [4.424474, 5.572959, 10.479467], [5.722061, 7.645732, 10.023248], [4.424474, 2.308282, 9.596009], [5.685517, 4.33268, 8.757338], [4.424474, 6.419724, 8.142167], [5.685844, 1.030219, 7.832074], [4.424474, 2.987906, 7.153925], [6.954925, 4.938022, 5.741317], [5.687142, 7.036806, 6.108139], [5.689565, 2.822269, 5.069394]]}}, {"cell": "Σ9(221) tilt boundary with one K", "site": "in place of one Cu, 0.5 Å from site 4, with like sites only 2.53 Å apart, 17 neighbours at 2.53–3.48 Å and the next at 3.72", "energy_from_the_grain_eV": -1.296, "k_mesh": [4, 4, 2], "energy_eV": -631500.7196159066, "stress_GPa": [[-0.8827, -0.0, -0.0], [-0.0, -2.2074, 0.1205], [-0.0, 0.1205, -2.8773]], "total_site_moment_bohr_magnetons": 0.0, "start_made_by": "relaxation in the learned potential PET-OMat", "start_angstrom": {"symbols": ["Cu", "Cu", "Cu", "Cu", "Cu", "Cu", "Cu", "Cu", "Cu", "Cu", "Cu", "Cu", "Cu", "Cu", "Cu", "Cu", "Cu", "Cu", "Cu", "Cu", "Cu", "Cu", "Cu", "Cu", "Cu", "Cu", "Cu", "Cu", "Cu", "Cu", "Cu", "Cu", "Cu", "Cu", "Cu", "Cu", "Cu", "Cu", "Cu", "Cu", "Cu", "Cu", "Cu", "Cu", "Cu", "Cu", "Cu", "Cu", "Cu", "Cu", "Cu", "Cu", "Cu", "Cu", "Cu", "Cu", "Cu", "Cu", "Cu", "Cu", "Cu", "K", "Cu", "Cu", "Cu", "Cu", "Cu", "Cu", "Cu", "Cu", "Cu", "Cu", "Cu", "Cu", "Cu", "Cu", "Cu", "Cu", "Cu", "Cu", "Cu", "Cu", "Cu", "Cu", "Cu", "Cu", "Cu", "Cu", "Cu", "Cu", "Cu", "Cu", "Cu", "Cu", "Cu", "Cu"], "cell": [[7.587539, 0.0, 0.0], [0.0, 7.587539, 0.0], [0.0, 2.402721, 19.598203]], "positions": [[5.688345, 9.378668, 15.142384], [6.957522, 3.923985, 15.800834], [5.68967, 6.073626, 16.304251], [6.953022, 8.144967, 16.898847], [5.689964, 2.654449, 17.536581], [6.952134, 4.798971, 18.0946], [5.688477, 6.896102, 18.689364], [6.953154, 8.977729, 19.287171], [0.630705, 1.134674, 0.250951], [1.897471, 3.238964, 0.865596], [0.630705, 5.302797, 1.474234], [1.886922, 7.448849, 1.993555], [0.630705, 2.007118, 2.610331], [1.913904, 4.04664, 3.316558], [0.630705, 6.167626, 3.774201], [1.853156, 0.720841, 4.297497], [6.960941, 7.347365, 14.446752], [6.958477, 3.114067, 13.51951], [5.690785, 5.147877, 14.017978], [0.630705, 6.8495, 12.325249], [6.96659, 8.935071, 11.978798], [0.630705, 3.63927, 11.475526], [6.952934, 5.607942, 10.617088], [0.630705, 7.722205, 10.025549], [6.981142, 2.356992, 9.700749], [0.630705, 4.389035, 8.883728], [6.940464, 6.396718, 8.13477], [0.630705, 1.090006, 7.793864], [6.929018, 3.106009, 7.228515], [1.803761, 4.955926, 5.644255], [0.630705, 7.07063, 6.067553], [0.630705, 2.740343, 5.127829], [0.630705, 9.379195, 15.147384], [1.891427, 3.923985, 15.800834], [0.630705, 6.068845, 16.286992], [1.895927, 8.144967, 16.898847], [0.630705, 2.652773, 17.532458], [1.896814, 4.798971, 18.0946], [0.630705, 6.891319, 18.67627], [1.895794, 8.977729, 19.287171], [3.161833, 1.126696, 0.267377], [4.424474, 3.235054, 0.862845], [3.160006, 5.312855, 1.493262], [4.424474, 7.43649, 2.023484], [3.16277, 1.987363, 2.622607], [4.424474, 4.049627, 3.299718], [3.133859, 6.2101, 3.812103], [4.424474, 0.709646, 4.33074], [1.888008, 7.347365, 14.446752], [1.890471, 3.114067, 13.51951], [0.630705, 5.165623, 13.969373], [3.147283, 6.818238, 12.399971], [1.882359, 8.935071, 11.978798], [3.153889, 3.607167, 11.486117], [1.896015, 5.607942, 10.617088], [3.135738, 7.729552, 10.209026], [1.867807, 2.356992, 9.700749], [3.184152, 4.3471, 8.944157], [1.908485, 6.396718, 8.13477], [3.060075, 1.04527, 8.042889], [1.919931, 3.106009, 7.228515], [4.424474, 5.047282, 6.179696], [3.068631, 7.393767, 6.111645], [3.129962, 2.654391, 5.102727], [3.160604, 9.378668, 15.142384], [4.424474, 3.921713, 15.812328], [3.159279, 6.073626, 16.304251], [4.424474, 8.149177, 16.906247], [3.158985, 2.654449, 17.536581], [4.424474, 4.798105, 18.100289], [3.160472, 6.896102, 18.689364], [4.424474, 8.98105, 19.297433], [5.687115, 1.126696, 0.267377], [6.951478, 3.238964, 0.865596], [5.688943, 5.312855, 1.493262], [6.962027, 7.448849, 1.993555], [5.686179, 1.987363, 2.622607], [6.935044, 4.04664, 3.316558], [5.71509, 6.2101, 3.812103], [6.995793, 0.720841, 4.297497], [4.424474, 7.340733, 14.463052], [4.424474, 3.128732, 13.526346], [3.158164, 5.147877, 14.017978], [5.701665, 6.818238, 12.399971], [4.424474, 8.906998, 12.05144], [5.69506, 3.607167, 11.486117], [4.424474, 5.587592, 10.700676], [5.71321, 7.729552, 10.209026], [4.424474, 2.302449, 9.756166], [5.664796, 4.3471, 8.944157], [4.424474, 6.609348, 8.427281], [5.788874, 1.04527, 8.042889], [4.424474, 2.745611, 7.27451], [7.045187, 4.955926, 5.644255], [5.780318, 7.393767, 6.111645], [5.718987, 2.654391, 5.102727]]}, "relaxed_by_dft_angstrom": {"symbols": ["Cu", "Cu", "Cu", "Cu", "Cu", "Cu", "Cu", "Cu", "Cu", "Cu", "Cu", "Cu", "Cu", "Cu", "Cu", "Cu", "Cu", "Cu", "Cu", "Cu", "Cu", "Cu", "Cu", "Cu", "Cu", "Cu", "Cu", "Cu", "Cu", "Cu", "Cu", "Cu", "Cu", "Cu", "Cu", "Cu", "Cu", "Cu", "Cu", "Cu", "Cu", "Cu", "Cu", "Cu", "Cu", "Cu", "Cu", "Cu", "Cu", "Cu", "Cu", "Cu", "Cu", "Cu", "Cu", "Cu", "Cu", "Cu", "Cu", "Cu", "Cu", "K", "Cu", "Cu", "Cu", "Cu", "Cu", "Cu", "Cu", "Cu", "Cu", "Cu", "Cu", "Cu", "Cu", "Cu", "Cu", "Cu", "Cu", "Cu", "Cu", "Cu", "Cu", "Cu", "Cu", "Cu", "Cu", "Cu", "Cu", "Cu", "Cu", "Cu", "Cu", "Cu", "Cu", "Cu"], "cell": [[7.587539, 0.0, 0.0], [0.0, 7.587539, 0.0], [0.0, 2.402721, 19.598203]], "positions": [[5.689302, 9.383495, 15.141425], [6.957749, 3.925584, 15.797259], [5.689351, 6.073808, 16.304457], [6.952906, 8.148905, 16.898456], [5.690174, 2.656653, 17.533551], [6.950674, 4.800424, 18.096881], [5.688198, 6.896284, 18.68837], [6.95315, 8.977592, 19.288267], [0.630705, 1.133485, 0.250365], [1.896266, 3.237288, 0.869175], [0.630705, 5.301658, 1.476993], [1.885808, 7.450745, 1.996837], [0.630705, 2.005398, 2.615315], [1.916155, 4.048569, 3.314742], [0.630705, 6.167072, 3.779323], [1.853066, 0.718823, 4.306901], [6.961245, 7.34372, 14.457137], [6.958701, 3.119314, 13.514533], [5.690635, 5.153456, 14.016808], [0.630705, 6.859486, 12.3313], [6.96672, 8.941605, 11.967084], [0.630705, 3.627027, 11.458317], [6.953131, 5.607012, 10.62898], [0.630705, 7.72099, 10.034798], [6.978839, 2.347583, 9.68511], [0.630705, 4.388391, 8.895746], [6.940487, 6.401384, 8.157121], [0.630705, 1.082189, 7.803363], [6.931025, 3.105029, 7.233109], [1.804044, 4.953126, 5.640359], [0.630705, 7.061, 6.078526], [0.630705, 2.749302, 5.122049], [0.630705, 9.383691, 15.147725], [1.8912, 3.925584, 15.797259], [0.630705, 6.066644, 16.289573], [1.896042, 8.148905, 16.898456], [0.630705, 2.655379, 17.532527], [1.898275, 4.800424, 18.096881], [0.630705, 6.892628, 18.673771], [1.895798, 8.977592, 19.288267], [3.161216, 1.124239, 0.267917], [4.424474, 3.230482, 0.861897], [3.160946, 5.311386, 1.488874], [4.424474, 7.437642, 2.029503], [3.163556, 1.982136, 2.625623], [4.424474, 4.044894, 3.289957], [3.130678, 6.212031, 3.804258], [4.424474, 0.706845, 4.346983], [1.887703, 7.34372, 14.457137], [1.890248, 3.119314, 13.514533], [0.630705, 5.168943, 13.971129], [3.148233, 6.833928, 12.40243], [1.882229, 8.941605, 11.967084], [3.153143, 3.596663, 11.473007], [1.895817, 5.607012, 10.62898], [3.134505, 7.72752, 10.198576], [1.87011, 2.347583, 9.68511], [3.182683, 4.348606, 8.955992], [1.908462, 6.401384, 8.157121], [3.076575, 1.042981, 8.022909], [1.917924, 3.105029, 7.233109], [4.424474, 5.04992, 6.175825], [3.055798, 7.368887, 6.112039], [3.129241, 2.659882, 5.096877], [3.159647, 9.383495, 15.141425], [4.424474, 3.921793, 15.805865], [3.159598, 6.073808, 16.304457], [4.424474, 8.153617, 16.906511], [3.158775, 2.656653, 17.533551], [4.424474, 4.798139, 18.098125], [3.160751, 6.896284, 18.68837], [4.424474, 8.984085, 19.298725], [5.687732, 1.124239, 0.267917], [6.952682, 3.237288, 0.869175], [5.688002, 5.311386, 1.488874], [6.963141, 7.450745, 1.996837], [5.685392, 1.982136, 2.625623], [6.932794, 4.048569, 3.314742], [5.718271, 6.212031, 3.804258], [6.995883, 0.718823, 4.306901], [4.424474, 7.342541, 14.469396], [4.424474, 3.13107, 13.520062], [3.158314, 5.153456, 14.016808], [5.700716, 6.833928, 12.40243], [4.424474, 8.916567, 12.031575], [5.695806, 3.596663, 11.473007], [4.424474, 5.587703, 10.712825], [5.714444, 7.72752, 10.198576], [4.424474, 2.297398, 9.745932], [5.666265, 4.348606, 8.955992], [4.424474, 6.592145, 8.436643], [5.772374, 1.042981, 8.022909], [4.424474, 2.773645, 7.288041], [7.044905, 4.953126, 5.640359], [5.793151, 7.368887, 6.112039], [5.719707, 2.659882, 5.096877]]}}, {"cell": "Σ9(221) tilt boundary with one K", "site": "in place of one Cu, 0.8 Å from site 11, with like sites only 2.51 Å apart, 16 neighbours at 2.74–3.39 Å and the next at 4.07", "energy_from_the_grain_eV": -1.024, "k_mesh": [4, 4, 2], "energy_eV": -631500.3702155624, "stress_GPa": [[-0.6458, -0.0, -0.0], [-0.0, -3.198, -0.6194], [-0.0, -0.6194, -3.5645]], "total_site_moment_bohr_magnetons": 0.0, "start_made_by": "relaxation in the learned potential PET-OMat", "start_angstrom": {"symbols": ["Cu", "Cu", "Cu", "Cu", "Cu", "Cu", "Cu", "Cu", "Cu", "Cu", "Cu", "Cu", "Cu", "Cu", "Cu", "Cu", "Cu", "Cu", "Cu", "Cu", "Cu", "Cu", "Cu", "Cu", "Cu", "Cu", "Cu", "Cu", "Cu", "Cu", "Cu", "Cu", "Cu", "Cu", "K", "Cu", "Cu", "Cu", "Cu", "Cu", "Cu", "Cu", "Cu", "Cu", "Cu", "Cu", "Cu", "Cu", "Cu", "Cu", "Cu", "Cu", "Cu", "Cu", "Cu", "Cu", "Cu", "Cu", "Cu", "Cu", "Cu", "Cu", "Cu", "Cu", "Cu", "Cu", "Cu", "Cu", "Cu", "Cu", "Cu", "Cu", "Cu", "Cu", "Cu", "Cu", "Cu", "Cu", "Cu", "Cu", "Cu", "Cu", "Cu", "Cu", "Cu", "Cu", "Cu", "Cu", "Cu", "Cu", "Cu", "Cu", "Cu", "Cu", "Cu", "Cu"], "cell": [[7.587539, 0.0, 0.0], [0.0, 7.587539, 0.0], [0.0, 2.402721, 19.598203]], "positions": [[5.629003, 9.422012, 15.370555], [6.896512, 3.864472, 15.863828], [5.624479, 6.100378, 16.397983], [6.912073, 8.235679, 17.102838], [5.663733, 2.727214, 17.689677], [6.955501, 4.835149, 18.167738], [5.700681, 6.902062, 18.805416], [6.956309, 9.019679, 19.429488], [0.630705, 1.156607, 0.379442], [1.891842, 3.235797, 0.972006], [0.630705, 5.322251, 1.570795], [1.894329, 7.455437, 2.150858], [0.630705, 1.962127, 2.753537], [1.896432, 4.04156, 3.357375], [0.630705, 6.158873, 3.872452], [1.89242, 0.709164, 4.527867], [6.800486, 8.03065, 13.923112], [6.938386, 2.94203, 13.550727], [5.730942, 5.11314, 14.001001], [0.630705, 7.044027, 12.220525], [6.891683, 8.972022, 11.700209], [0.630705, 3.415742, 11.250518], [6.986348, 5.565526, 10.647338], [0.630705, 7.708593, 9.897149], [6.933171, 2.282261, 9.494315], [0.630705, 4.375533, 8.86641], [6.948588, 6.399103, 8.176474], [0.630705, 1.081804, 7.657738], [6.941878, 3.105665, 7.21709], [1.899593, 4.906188, 5.702507], [0.630705, 6.930919, 6.134877], [0.630705, 2.755394, 5.148497], [0.630705, 9.427356, 15.356327], [1.952437, 3.864472, 15.863828], [0.630705, 6.266722, 15.525725], [1.936876, 8.235679, 17.102838], [0.630705, 2.726927, 17.660288], [1.893448, 4.835149, 18.167738], [0.630705, 6.912621, 18.77653], [1.892639, 9.019679, 19.429488], [3.16034, 1.147596, 0.40501], [4.424474, 3.238891, 0.997444], [3.159988, 5.323579, 1.576131], [4.424474, 7.451085, 2.15722], [3.158457, 1.963984, 2.765197], [4.424474, 4.047173, 3.377324], [3.161234, 6.160126, 3.885211], [4.424474, 0.708154, 4.52567], [2.048463, 8.03065, 13.923112], [1.910563, 2.94203, 13.550727], [0.630705, 4.914039, 13.038541], [3.179984, 6.751519, 12.295092], [1.957266, 8.972022, 11.700209], [3.161742, 3.601199, 11.483804], [1.8626, 5.565526, 10.647338], [3.172132, 7.656914, 9.991072], [1.915778, 2.282261, 9.494315], [3.152398, 4.36135, 8.920006], [1.90036, 6.399103, 8.176474], [3.172361, 1.056044, 7.7539], [1.907071, 3.105665, 7.21709], [4.424474, 4.900392, 5.745621], [3.159995, 6.961085, 6.144147], [3.167758, 2.751093, 5.161745], [3.219946, 9.422012, 15.370555], [4.424474, 3.99465, 15.860748], [3.22447, 6.100378, 16.397983], [4.424474, 8.156284, 17.061825], [3.185216, 2.727214, 17.689677], [4.424474, 4.832713, 18.228543], [3.148268, 6.902062, 18.805416], [4.424474, 9.004614, 19.423923], [5.688608, 1.147596, 0.40501], [6.957107, 3.235797, 0.972006], [5.68896, 5.323579, 1.576131], [6.95462, 7.455437, 2.150858], [5.690491, 1.963984, 2.765197], [6.952516, 4.04156, 3.357375], [5.687714, 6.160126, 3.885211], [6.956529, 0.709164, 4.527867], [4.424474, 7.31511, 14.472926], [4.424474, 3.030193, 13.56848], [3.118006, 5.11314, 14.001001], [5.668965, 6.751519, 12.295092], [4.424474, 8.875549, 11.94678], [5.687206, 3.601199, 11.483804], [4.424474, 5.55984, 10.597131], [5.676817, 7.656914, 9.991072], [4.424474, 2.284736, 9.666949], [5.69655, 4.36135, 8.920006], [4.424474, 6.385952, 8.172453], [5.676588, 1.056044, 7.7539], [4.424474, 3.084872, 7.276986], [6.949356, 4.906188, 5.702507], [5.688954, 6.961085, 6.144147], [5.681191, 2.751093, 5.161745]]}, "relaxed_by_dft_angstrom": {"symbols": ["Cu", "Cu", "Cu", "Cu", "Cu", "Cu", "Cu", "Cu", "Cu", "Cu", "Cu", "Cu", "Cu", "Cu", "Cu", "Cu", "Cu", "Cu", "Cu", "Cu", "Cu", "Cu", "Cu", "Cu", "Cu", "Cu", "Cu", "Cu", "Cu", "Cu", "Cu", "Cu", "Cu", "Cu", "K", "Cu", "Cu", "Cu", "Cu", "Cu", "Cu", "Cu", "Cu", "Cu", "Cu", "Cu", "Cu", "Cu", "Cu", "Cu", "Cu", "Cu", "Cu", "Cu", "Cu", "Cu", "Cu", "Cu", "Cu", "Cu", "Cu", "Cu", "Cu", "Cu", "Cu", "Cu", "Cu", "Cu", "Cu", "Cu", "Cu", "Cu", "Cu", "Cu", "Cu", "Cu", "Cu", "Cu", "Cu", "Cu", "Cu", "Cu", "Cu", "Cu", "Cu", "Cu", "Cu", "Cu", "Cu", "Cu", "Cu", "Cu", "Cu", "Cu", "Cu", "Cu"], "cell": [[7.587539, 0.0, 0.0], [0.0, 7.587539, 0.0], [0.0, 2.402721, 19.598203]], "positions": [[5.629993, 9.420265, 15.366754], [6.889518, 3.866073, 15.865468], [5.621453, 6.096909, 16.398011], [6.913372, 8.247062, 17.103962], [5.662518, 2.731336, 17.68719], [6.952356, 4.838595, 18.172922], [5.702628, 6.907461, 18.802179], [6.957111, 9.025106, 19.429548], [0.630705, 1.15923, 0.379278], [1.891157, 3.237971, 0.97282], [0.630705, 5.323971, 1.571755], [1.894424, 7.45455, 2.151231], [0.630705, 1.958734, 2.752973], [1.89576, 4.042311, 3.354409], [0.630705, 6.159291, 3.876694], [1.893359, 0.705185, 4.525717], [6.799318, 8.028936, 13.925522], [6.939778, 2.947636, 13.551571], [5.723033, 5.107751, 13.998377], [0.630705, 7.042374, 12.224677], [6.893308, 8.969858, 11.706045], [0.630705, 3.415226, 11.24768], [6.986185, 5.566161, 10.643459], [0.630705, 7.710576, 9.906663], [6.932475, 2.280875, 9.497277], [0.630705, 4.372395, 8.86744], [6.947842, 6.400094, 8.184726], [0.630705, 1.074961, 7.670583], [6.942638, 3.098708, 7.216851], [1.899248, 4.901733, 5.698147], [0.630705, 6.929626, 6.139495], [0.630705, 2.756363, 5.141614], [0.630705, 9.439822, 15.352148], [1.959431, 3.866073, 15.865468], [0.630705, 6.26716, 15.524764], [1.935576, 8.247062, 17.103962], [0.630705, 2.735079, 17.657558], [1.896592, 4.838595, 18.172922], [0.630705, 6.920718, 18.779292], [1.891838, 9.025106, 19.429548], [3.16043, 1.149114, 0.404119], [4.424474, 3.240185, 0.995335], [3.161044, 5.324615, 1.573805], [4.424474, 7.451317, 2.157887], [3.158043, 1.963223, 2.762712], [4.424474, 4.048366, 3.375036], [3.160288, 6.159229, 3.886421], [4.424474, 0.705002, 4.522404], [2.04963, 8.028936, 13.925522], [1.909171, 2.947636, 13.551571], [0.630705, 4.913851, 13.033047], [3.178007, 6.748356, 12.298621], [1.955641, 8.969858, 11.706045], [3.160588, 3.596444, 11.475064], [1.862764, 5.566161, 10.643459], [3.172786, 7.657574, 9.997846], [1.916473, 2.280875, 9.497277], [3.152016, 4.359425, 8.919578], [1.901107, 6.400094, 8.184726], [3.173553, 1.050046, 7.762877], [1.906311, 3.098708, 7.216851], [4.424474, 4.897948, 5.74043], [3.159988, 6.95773, 6.147807], [3.167575, 2.75359, 5.154387], [3.218956, 9.420265, 15.366754], [4.424474, 3.990216, 15.857463], [3.227496, 6.096909, 16.398011], [4.424474, 8.159963, 17.061003], [3.18643, 2.731336, 17.68719], [4.424474, 4.839378, 18.22815], [3.14632, 6.907461, 18.802179], [4.424474, 9.00711, 19.422167], [5.688519, 1.149114, 0.404119], [6.957791, 3.237971, 0.97282], [5.687904, 5.324615, 1.573805], [6.954524, 7.45455, 2.151231], [5.690906, 1.963223, 2.762712], [6.953188, 4.042311, 3.354409], [5.688661, 6.159229, 3.886421], [6.95559, 0.705185, 4.525717], [4.424474, 7.30927, 14.478556], [4.424474, 3.029394, 13.562471], [3.125915, 5.107751, 13.998377], [5.670942, 6.748356, 12.298621], [4.424474, 8.875384, 11.935464], [5.68836, 3.596444, 11.475064], [4.424474, 5.556684, 10.600034], [5.676162, 7.657574, 9.997846], [4.424474, 2.285819, 9.659826], [5.696932, 4.359425, 8.919578], [4.424474, 6.38506, 8.180742], [5.675395, 1.050046, 7.762877], [4.424474, 3.080781, 7.27533], [6.9497, 4.901733, 5.698147], [5.688961, 6.95773, 6.147807], [5.681373, 2.75359, 5.154387]]}}, {"cell": "clean Σ5(100) twist boundary", "dft_version": "0.2.0", "k_mesh": [4, 4, 2], "energy_eV": -663116.5369925527, "stress_GPa": [[1.9178, -0.0, -0.0], [-0.0, 1.9178, -0.0], [-0.0, -0.0, 0.3681]], "total_site_moment_bohr_magnetons": 0.0, "start_made_by": "relaxation in the learned potential PET-OMat", "start_angstrom": {"symbols": ["Cu", "Cu", "Cu", "Cu", "Cu", "Cu", "Cu", "Cu", "Cu", "Cu", "Cu", "Cu", "Cu", "Cu", "Cu", "Cu", "Cu", "Cu", "Cu", "Cu", "Cu", "Cu", "Cu", "Cu", "Cu", "Cu", "Cu", "Cu", "Cu", "Cu", "Cu", "Cu", "Cu", "Cu", "Cu", "Cu", "Cu", "Cu", "Cu", "Cu", "Cu", "Cu", "Cu", "Cu", "Cu", "Cu", "Cu", "Cu", "Cu", "Cu", "Cu", "Cu", "Cu", "Cu", "Cu", "Cu", "Cu", "Cu", "Cu", "Cu", "Cu", "Cu", "Cu", "Cu", "Cu", "Cu", "Cu", "Cu", "Cu", "Cu", "Cu", "Cu", "Cu", "Cu", "Cu", "Cu", "Cu", "Cu", "Cu", "Cu", "Cu", "Cu", "Cu", "Cu", "Cu", "Cu", "Cu", "Cu", "Cu", "Cu", "Cu", "Cu", "Cu", "Cu", "Cu", "Cu", "Cu", "Cu", "Cu", "Cu"], "cell": [[7.587539, -2.52918, 0.0], [2.52918, 7.587539, 0.0], [0.0, 0.0, 18.470154]], "positions": [[7.261656, 2.404228, 14.941692], [2.287667, 2.34322, 14.941692], [2.275986, 4.945088, 14.718425], [9.851844, 5.017777, 14.941692], [7.407034, -0.10159, 14.941692], [8.618643, 3.662441, 16.676034], [3.520868, 3.698556, 16.676034], [6.051698, 1.131611, 16.676034], [1.011396, 1.151319, 16.74681], [8.616992, 1.171027, 16.676034], [9.851674, 4.936952, 0.010568], [7.326209, -0.10142, 0.010568], [7.342481, 2.404058, 0.010568], [2.287837, 2.424045, 0.010568], [2.275986, 4.945088, 0.010568], [1.011396, 1.151319, 1.74448], [8.616992, 1.171027, 1.815255], [8.618643, 3.662441, 1.815255], [3.520868, 3.698556, 1.815255], [6.051698, 1.131611, 1.815255], [2.287667, 2.34322, 3.549598], [2.275986, 4.945088, 3.772865], [4.793484, 2.488598, 3.549598], [7.407034, -0.10159, 3.549598], [7.261656, 2.404228, 3.549598], [8.144241, 2.110033, 12.784675], [2.581862, 3.225805, 12.784675], [9.557648, 4.135192, 12.784675], [6.524449, 0.192605, 12.784675], [1.011396, 1.151319, 13.007942], [2.275986, 4.945088, 10.979556], [4.32593, 3.430202, 11.050332], [6.320052, 1.936674, 11.050332], [8.348638, 0.365964, 11.050332], [7.81358, 3.930795, 11.050332], [6.58921, 0.144246, 9.245645], [1.011396, 1.151319, 9.245645], [8.07948, 2.158392, 9.245645], [2.533503, 3.161043, 9.245645], [9.606008, 4.199954, 9.245645], [8.348638, 0.365964, 7.440958], [2.755221, 1.401616, 7.440958], [2.275986, 4.945088, 7.511734], [4.32593, 3.430202, 7.440958], [6.320052, 1.936674, 7.440958], [2.581862, 3.225805, 5.706615], [9.557648, 4.135192, 5.706615], [6.524449, 0.192605, 5.706615], [1.011396, 1.151319, 5.483348], [8.144241, 2.110033, 5.706615], [2.203297, -0.124952, 14.941692], [7.346026, 4.872399, 14.941692], [4.805165, -0.113271, 14.718425], [4.793484, 2.488598, 14.941692], [4.877854, 4.956769, 14.941692], [3.560284, 1.133261, 16.676034], [6.050047, -1.359803, 16.676034], [3.522518, 6.18997, 16.676034], [6.069755, 3.680498, 16.74681], [6.087813, 6.229386, 16.676034], [4.793315, 2.407773, 0.010568], [4.797029, 4.956939, 0.010568], [2.284122, -0.125121, 0.010568], [7.346196, 4.953224, 0.010568], [4.805165, -0.113271, 0.010568], [6.069755, 3.680498, 1.74448], [6.087813, 6.229386, 1.815255], [3.560284, 1.133261, 1.815255], [6.050047, -1.359803, 1.815255], [3.522518, 6.18997, 1.815255], [7.346026, 4.872399, 3.549598], [4.805165, -0.113271, 3.772865], [9.851844, 5.017777, 3.549598], [4.877854, 4.956769, 3.549598], [2.203297, -0.124952, 3.549598], [3.085882, -0.419147, 12.784675], [7.640221, 5.754985, 12.784675], [4.499289, 1.606012, 12.784675], [3.995269, 5.250964, 12.784675], [6.069755, 3.680498, 13.007942], [4.805165, -0.113271, 10.979556], [6.85511, -1.628157, 11.050332], [3.790872, 6.995033, 11.050332], [5.819459, 5.424323, 11.050332], [2.755221, 1.401616, 11.050332], [4.060031, 5.202605, 9.245645], [6.069755, 3.680498, 9.245645], [3.021121, -0.370788, 9.245645], [7.591862, 5.690223, 9.245645], [4.547649, 1.670774, 9.245645], [5.819459, 5.424323, 7.440958], [7.81358, 3.930795, 7.440958], [4.805165, -0.113271, 7.511734], [6.85511, -1.628157, 7.440958], [3.790872, 6.995033, 7.440958], [7.640221, 5.754985, 5.706615], [4.499289, 1.606012, 5.706615], [3.995269, 5.250964, 5.706615], [6.069755, 3.680498, 5.483348], [3.085882, -0.419147, 5.706615]]}, "relaxed_by_dft_angstrom": {"symbols": ["Cu", "Cu", "Cu", "Cu", "Cu", "Cu", "Cu", "Cu", "Cu", "Cu", "Cu", "Cu", "Cu", "Cu", "Cu", "Cu", "Cu", "Cu", "Cu", "Cu", "Cu", "Cu", "Cu", "Cu", "Cu", "Cu", "Cu", "Cu", "Cu", "Cu", "Cu", "Cu", "Cu", "Cu", "Cu", "Cu", "Cu", "Cu", "Cu", "Cu", "Cu", "Cu", "Cu", "Cu", "Cu", "Cu", "Cu", "Cu", "Cu", "Cu", "Cu", "Cu", "Cu", "Cu", "Cu", "Cu", "Cu", "Cu", "Cu", "Cu", "Cu", "Cu", "Cu", "Cu", "Cu", "Cu", "Cu", "Cu", "Cu", "Cu", "Cu", "Cu", "Cu", "Cu", "Cu", "Cu", "Cu", "Cu", "Cu", "Cu", "Cu", "Cu", "Cu", "Cu", "Cu", "Cu", "Cu", "Cu", "Cu", "Cu", "Cu", "Cu", "Cu", "Cu", "Cu", "Cu", "Cu", "Cu", "Cu", "Cu"], "cell": [[7.587539, -2.52918, 0.0], [2.52918, 7.587539, 0.0], [0.0, 0.0, 18.470154]], "positions": [[7.261656, 2.404228, 14.941692], [2.287667, 2.34322, 14.941692], [2.275986, 4.945088, 14.718425], [9.851844, 5.017777, 14.941692], [7.407034, -0.10159, 14.941692], [8.618643, 3.662441, 16.676035], [3.520868, 3.698556, 16.676035], [6.051698, 1.131611, 16.676035], [1.011396, 1.151319, 16.74681], [8.616992, 1.171027, 16.676035], [9.851674, 4.936952, 0.010568], [7.326209, -0.10142, 0.010568], [7.342481, 2.404058, 0.010568], [2.287836, 2.424045, 0.010568], [2.275986, 4.945088, 0.010568], [1.011396, 1.151319, 1.744479], [8.616992, 1.171027, 1.815255], [8.618643, 3.662441, 1.815255], [3.520868, 3.698556, 1.815255], [6.051698, 1.131611, 1.815255], [2.287667, 2.34322, 3.549598], [2.275986, 4.945088, 3.772865], [4.793484, 2.488598, 3.549598], [7.407034, -0.10159, 3.549598], [7.261656, 2.404228, 3.549598], [8.144241, 2.110032, 12.784675], [2.581862, 3.225805, 12.784675], [9.557649, 4.135192, 12.784675], [6.524449, 0.192605, 12.784675], [1.011396, 1.151319, 13.007942], [2.275986, 4.945088, 10.979556], [4.32593, 3.430202, 11.050332], [6.320052, 1.936674, 11.050332], [8.348638, 0.365964, 11.050332], [7.81358, 3.930795, 11.050332], [6.58921, 0.144246, 9.245645], [1.011396, 1.151319, 9.245645], [8.07948, 2.158392, 9.245645], [2.533503, 3.161043, 9.245645], [9.606008, 4.199954, 9.245645], [8.348638, 0.365964, 7.440958], [2.755221, 1.401616, 7.440958], [2.275986, 4.945088, 7.511733], [4.32593, 3.430202, 7.440958], [6.320052, 1.936674, 7.440958], [2.581862, 3.225805, 5.706615], [9.557649, 4.135192, 5.706615], [6.524449, 0.192605, 5.706615], [1.011396, 1.151319, 5.483348], [8.144241, 2.110032, 5.706615], [2.203297, -0.124952, 14.941692], [7.346026, 4.872399, 14.941692], [4.805165, -0.113271, 14.718425], [4.793484, 2.488598, 14.941692], [4.877854, 4.956769, 14.941692], [3.560283, 1.133261, 16.676035], [6.050047, -1.359803, 16.676035], [3.522518, 6.18997, 16.676035], [6.069755, 3.680498, 16.74681], [6.087813, 6.229386, 16.676035], [4.793315, 2.407773, 0.010568], [4.797029, 4.956939, 0.010568], [2.284122, -0.125122, 0.010568], [7.346196, 4.953224, 0.010568], [4.805165, -0.113271, 0.010568], [6.069755, 3.680498, 1.744479], [6.087813, 6.229386, 1.815255], [3.560283, 1.133261, 1.815255], [6.050047, -1.359803, 1.815255], [3.522518, 6.18997, 1.815255], [7.346026, 4.872399, 3.549598], [4.805165, -0.113271, 3.772865], [9.851844, 5.017777, 3.549598], [4.877854, 4.956769, 3.549598], [2.203297, -0.124952, 3.549598], [3.085882, -0.419147, 12.784675], [7.640221, 5.754985, 12.784675], [4.499289, 1.606012, 12.784675], [3.995269, 5.250964, 12.784675], [6.069755, 3.680498, 13.007942], [4.805165, -0.113271, 10.979556], [6.85511, -1.628158, 11.050332], [3.790872, 6.995033, 11.050332], [5.819459, 5.424323, 11.050332], [2.755221, 1.401616, 11.050332], [4.060031, 5.202605, 9.245645], [6.069755, 3.680498, 9.245645], [3.02112, -0.370788, 9.245645], [7.591862, 5.690223, 9.245645], [4.547648, 1.670774, 9.245645], [5.819459, 5.424323, 7.440958], [7.81358, 3.930795, 7.440958], [4.805165, -0.113271, 7.511733], [6.85511, -1.628158, 7.440958], [3.790872, 6.995033, 7.440958], [7.640221, 5.754985, 5.706615], [4.499289, 1.606012, 5.706615], [3.995269, 5.250964, 5.706615], [6.069755, 3.680498, 5.483348], [3.085882, -0.419147, 5.706615]]}}, {"cell": "Σ5(100) twist boundary with one K", "site": "in place of one Cu, with the grains slid, 12 neighbours at 2.65–2.96 Å and the next at 3.32", "energy_from_the_grain_eV": -1.52, "k_mesh": [4, 4, 2], "energy_eV": -658025.1044497521, "stress_GPa": [[-0.3575, -0.118, -0.2313], [-0.118, -0.4472, 0.2622], [-0.2313, 0.2622, -2.0817]], "total_site_moment_bohr_magnetons": 0.0, "start_made_by": "relaxation in the learned potential PET-OMat", "start_angstrom": {"symbols": ["Cu", "Cu", "Cu", "Cu", "Cu", "Cu", "Cu", "Cu", "Cu", "Cu", "Cu", "Cu", "Cu", "Cu", "Cu", "Cu", "Cu", "Cu", "Cu", "Cu", "Cu", "Cu", "Cu", "Cu", "Cu", "Cu", "Cu", "Cu", "Cu", "Cu", "Cu", "Cu", "Cu", "Cu", "Cu", "Cu", "Cu", "Cu", "Cu", "Cu", "Cu", "Cu", "Cu", "Cu", "Cu", "Cu", "Cu", "Cu", "Cu", "Cu", "Cu", "Cu", "Cu", "K", "Cu", "Cu", "Cu", "Cu", "Cu", "Cu", "Cu", "Cu", "Cu", "Cu", "Cu", "Cu", "Cu", "Cu", "Cu", "Cu", "Cu", "Cu", "Cu", "Cu", "Cu", "Cu", "Cu", "Cu", "Cu", "Cu", "Cu", "Cu", "Cu", "Cu", "Cu", "Cu", "Cu", "Cu", "Cu", "Cu", "Cu", "Cu", "Cu", "Cu", "Cu", "Cu", "Cu", "Cu", "Cu", "Cu"], "cell": [[7.587539, -2.52918, 0.0], [2.52918, 7.587539, 0.0], [0.0, 0.0, 18.470154]], "positions": [[7.457369, 2.679106, 14.953887], [1.704991, 2.833649, 14.812739], [2.317174, 5.243474, 14.849778], [9.643446, 5.397675, 14.760378], [6.962981, 0.326301, 15.050988], [8.494386, 4.039454, 16.720712], [3.345525, 4.131287, 16.809398], [5.918991, 1.506923, 16.872066], [0.793178, 1.530637, 16.720291], [8.456858, 1.514229, 16.809453], [9.685892, 5.324873, 0.052096], [7.15926, 0.237017, 0.097325], [7.183962, 2.813318, 0.087644], [2.090752, 2.801419, 0.096158], [2.112521, 5.370038, 0.089715], [0.810538, 1.509025, 1.85687], [8.433744, 1.560256, 1.804275], [8.44713, 4.094193, 1.888809], [3.376919, 4.065489, 1.854097], [5.859378, 1.560208, 1.858656], [2.010748, 2.779351, 3.570888], [2.138671, 5.254918, 3.645552], [4.572231, 2.865467, 3.773581], [7.174932, 0.358762, 3.546139], [7.195372, 2.815987, 3.571767], [8.333457, 1.753345, 12.89674], [2.6791, 2.762943, 12.612729], [9.762789, 3.884431, 12.768649], [6.747064, -0.222097, 12.774095], [1.144701, 0.837892, 12.821463], [2.42033, 4.585543, 10.975101], [4.517485, 3.059744, 11.017937], [6.547286, 1.573779, 11.035671], [8.484903, 0.025656, 10.965129], [8.052486, 3.587171, 10.985674], [6.750091, -0.209722, 9.195912], [1.19597, 0.781525, 9.195433], [8.265349, 1.798333, 9.216399], [2.709577, 2.794037, 9.229326], [9.800277, 3.810084, 9.196187], [8.524279, 0.041952, 7.432231], [2.961339, 0.998653, 7.432615], [2.433594, 4.564677, 7.453059], [4.501259, 3.051262, 7.499985], [6.524847, 1.547835, 7.414422], [2.785632, 2.767649, 5.751594], [9.826311, 3.84486, 5.720058], [6.674474, -0.284507, 5.715309], [1.16097, 0.861448, 5.656219], [8.299709, 1.710563, 5.508678], [2.192867, 0.420944, 14.939827], [7.094223, 5.011957, 14.952922], [4.648767, -0.229837, 14.680632], [4.579651, 2.712977, 14.701891], [4.746572, 5.597913, 14.930528], [3.293164, 1.523114, 16.850528], [5.864979, -1.050552, 16.727747], [3.374988, 6.642413, 16.682686], [5.929215, 4.08378, 16.841778], [5.928216, 6.626202, 16.765273], [4.615302, 2.812016, 0.056711], [4.627866, 5.363101, 0.071364], [2.061281, 0.26637, 0.089673], [7.189994, 5.334521, 0.09038], [4.627174, 0.269446, 0.083711], [5.874025, 4.05077, 1.831739], [5.90052, 6.618078, 1.805269], [3.380404, 1.558533, 1.874095], [5.903338, -1.000754, 1.867886], [3.327706, 6.618551, 1.884566], [7.06371, 5.308858, 3.576294], [4.668361, 0.203179, 3.639101], [9.627207, 5.40116, 3.792176], [4.647562, 5.408495, 3.54494], [2.143416, 0.284196, 3.585025], [3.114868, -0.791253, 12.865698], [7.826252, 5.442745, 12.761449], [4.704982, 1.127779, 12.581146], [4.106008, 4.845037, 12.731846], [6.416482, 3.434327, 12.776439], [4.986895, -0.537955, 10.914823], [7.022879, -1.985414, 10.959097], [3.947013, 6.612588, 10.994883], [5.980472, 5.098896, 11.015772], [2.918868, 0.981247, 10.966992], [4.22253, 4.826216, 9.226905], [6.262144, 3.311194, 9.229904], [3.19655, -0.755575, 9.210406], [7.762364, 5.307942, 9.189055], [4.739682, 1.286641, 9.2348], [5.988736, 5.082299, 7.431568], [8.016857, 3.515316, 7.415754], [4.949771, -0.486269, 7.452614], [7.030134, -2.000991, 7.484646], [4.00528, 6.597936, 7.406761], [7.841128, 5.295801, 5.754796], [4.76091, 1.317861, 5.718303], [4.150605, 4.765971, 5.712408], [6.215601, 3.382145, 5.647687], [3.243994, -0.820211, 5.513027]]}, "relaxed_by_dft_angstrom": {"symbols": ["Cu", "Cu", "Cu", "Cu", "Cu", "Cu", "Cu", "Cu", "Cu", "Cu", "Cu", "Cu", "Cu", "Cu", "Cu", "Cu", "Cu", "Cu", "Cu", "Cu", "Cu", "Cu", "Cu", "Cu", "Cu", "Cu", "Cu", "Cu", "Cu", "Cu", "Cu", "Cu", "Cu", "Cu", "Cu", "Cu", "Cu", "Cu", "Cu", "Cu", "Cu", "Cu", "Cu", "Cu", "Cu", "Cu", "Cu", "Cu", "Cu", "Cu", "Cu", "Cu", "Cu", "K", "Cu", "Cu", "Cu", "Cu", "Cu", "Cu", "Cu", "Cu", "Cu", "Cu", "Cu", "Cu", "Cu", "Cu", "Cu", "Cu", "Cu", "Cu", "Cu", "Cu", "Cu", "Cu", "Cu", "Cu", "Cu", "Cu", "Cu", "Cu", "Cu", "Cu", "Cu", "Cu", "Cu", "Cu", "Cu", "Cu", "Cu", "Cu", "Cu", "Cu", "Cu", "Cu", "Cu", "Cu", "Cu", "Cu"], "cell": [[7.587539, -2.52918, 0.0], [2.52918, 7.587539, 0.0], [0.0, 0.0, 18.470154]], "positions": [[7.470983, 2.6714, 14.959521], [1.705266, 2.842921, 14.820115], [2.326826, 5.247926, 14.842962], [9.643291, 5.392695, 14.760795], [6.962207, 0.318468, 15.050842], [8.495723, 4.039062, 16.725827], [3.344854, 4.13274, 16.809819], [5.928002, 1.505708, 16.877482], [0.790744, 1.529354, 16.724551], [8.459255, 1.513807, 16.818194], [9.686285, 5.324822, 0.057334], [7.158725, 0.236102, 0.101912], [7.18508, 2.816211, 0.090177], [2.092948, 2.799921, 0.097504], [2.115461, 5.371816, 0.09396], [0.810994, 1.511588, 1.85847], [8.434329, 1.560242, 1.801469], [8.446362, 4.09477, 1.891286], [3.376753, 4.066868, 1.854714], [5.861698, 1.56348, 1.856793], [2.011588, 2.784708, 3.569885], [2.136742, 5.260061, 3.645993], [4.574569, 2.861206, 3.770906], [7.173429, 0.36176, 3.547722], [7.193265, 2.820201, 3.568214], [8.327848, 1.757319, 12.892297], [2.668669, 2.770591, 12.608368], [9.762697, 3.886331, 12.763278], [6.739089, -0.221269, 12.773573], [1.143716, 0.844337, 12.819148], [2.419754, 4.586681, 10.971053], [4.515279, 3.062061, 11.019589], [6.545227, 1.574894, 11.03663], [8.480802, 0.026371, 10.960692], [8.055775, 3.589104, 10.980717], [6.747302, -0.208204, 9.194903], [1.195371, 0.783217, 9.192305], [8.263852, 1.797042, 9.215379], [2.709568, 2.793204, 9.22978], [9.801405, 3.808906, 9.191266], [8.524268, 0.040299, 7.430211], [2.964126, 0.998854, 7.435911], [2.434985, 4.560441, 7.45462], [4.501258, 3.049771, 7.501251], [6.523446, 1.547123, 7.415142], [2.785178, 2.763207, 5.749844], [9.823884, 3.839237, 5.72507], [6.680213, -0.286983, 5.715613], [1.164642, 0.849443, 5.661492], [8.298747, 1.714356, 5.508442], [2.181892, 0.420959, 14.940868], [7.09923, 5.002328, 14.954608], [4.643219, -0.243067, 14.677386], [4.587056, 2.698963, 14.697076], [4.755471, 5.599386, 14.93326], [3.289515, 1.520633, 16.852529], [5.865612, -1.051172, 16.730555], [3.374582, 6.64241, 16.684063], [5.930548, 4.08652, 16.847641], [5.928871, 6.627619, 16.770368], [4.614655, 2.811981, 0.052771], [4.626061, 5.364599, 0.072159], [2.060602, 0.267363, 0.092616], [7.191683, 5.334189, 0.094436], [4.62949, 0.271186, 0.083931], [5.870927, 4.053822, 1.829881], [5.900583, 6.618565, 1.802566], [3.380849, 1.558398, 1.872767], [5.903126, -0.998906, 1.870526], [3.32994, 6.620144, 1.887873], [7.062854, 5.312433, 3.576392], [4.666429, 0.209605, 3.635931], [9.630974, 5.397772, 3.793033], [4.647018, 5.410887, 3.547243], [2.143886, 0.289814, 3.583989], [3.110451, -0.785407, 12.860631], [7.826037, 5.443304, 12.764709], [4.697574, 1.122776, 12.570155], [4.104703, 4.855088, 12.728719], [6.425096, 3.436564, 12.770428], [4.98469, -0.541382, 10.911624], [7.021788, -1.984712, 10.954111], [3.943409, 6.616457, 10.989762], [5.97814, 5.099951, 11.015514], [2.914846, 0.984225, 10.965402], [4.222064, 4.827131, 9.225645], [6.262239, 3.311971, 9.230081], [3.195244, -0.756313, 9.210243], [7.760201, 5.305543, 9.187594], [4.740476, 1.286405, 9.23657], [5.988853, 5.079812, 7.429921], [8.017762, 3.514976, 7.415409], [4.950402, -0.489448, 7.452635], [7.028061, -2.001106, 7.487648], [4.005498, 6.596389, 7.405656], [7.841315, 5.294999, 5.752105], [4.761491, 1.312082, 5.721439], [4.151701, 4.76243, 5.712075], [6.21824, 3.375425, 5.649185], [3.243904, -0.817943, 5.512644]]}}, {"cell": "Σ5(100) twist boundary with one K", "site": "in place of one Cu, 0.0 Å from site 2, 12 neighbours at 2.78–2.88 Å and the next at 3.39", "energy_from_the_grain_eV": -1.494, "k_mesh": [4, 4, 2], "energy_eV": -658025.0849577907, "stress_GPa": [[-0.3403, 0.0, 0.0], [0.0, -0.3403, -0.0], [0.0, -0.0, -2.01]], "total_site_moment_bohr_magnetons": 0.0, "start_made_by": "relaxation in the learned potential PET-OMat", "start_angstrom": {"symbols": ["Cu", "Cu", "Cu", "Cu", "Cu", "Cu", "Cu", "Cu", "Cu", "Cu", "Cu", "Cu", "Cu", "Cu", "Cu", "Cu", "Cu", "Cu", "Cu", "Cu", "Cu", "K", "Cu", "Cu", "Cu", "Cu", "Cu", "Cu", "Cu", "Cu", "Cu", "Cu", "Cu", "Cu", "Cu", "Cu", "Cu", "Cu", "Cu", "Cu", "Cu", "Cu", "Cu", "Cu", "Cu", "Cu", "Cu", "Cu", "Cu", "Cu", "Cu", "Cu", "Cu", "Cu", "Cu", "Cu", "Cu", "Cu", "Cu", "Cu", "Cu", "Cu", "Cu", "Cu", "Cu", "Cu", "Cu", "Cu", "Cu", "Cu", "Cu", "Cu", "Cu", "Cu", "Cu", "Cu", "Cu", "Cu", "Cu", "Cu", "Cu", "Cu", "Cu", "Cu", "Cu", "Cu", "Cu", "Cu", "Cu", "Cu", "Cu", "Cu", "Cu", "Cu", "Cu", "Cu", "Cu", "Cu", "Cu", "Cu"], "cell": [[7.587539, -2.52918, 0.0], [2.52918, 7.587539, 0.0], [0.0, 0.0, 18.470154]], "positions": [[7.262263, 2.406482, 14.925589], [2.289598, 2.346578, 14.925589], [2.276703, 4.948557, 14.71186], [9.851347, 5.021356, 14.925589], [7.415611, -0.098443, 14.918475], [8.621945, 3.667137, 16.648211], [3.519, 3.700798, 16.648211], [6.049695, 1.127177, 16.62695], [1.012113, 1.154788, 16.704501], [8.616483, 1.17708, 16.648211], [9.85884, 4.964164, -0.049951], [7.29782, -0.111223, -0.058668], [7.319455, 2.413975, -0.049951], [2.282105, 2.40377, -0.049951], [2.276703, 4.948557, -0.019976], [1.012113, 1.154788, 1.711335], [8.549717, 1.131201, 1.662866], [8.576066, 3.733903, 1.662866], [3.564879, 3.634032, 1.662866], [6.019196, 1.157597, 1.790638], [2.236767, 2.080713, 3.62822], [2.276703, 4.948557, 3.790477], [4.615181, 2.51402, 3.554019], [7.429705, 0.080899, 3.554019], [6.996398, 2.459313, 3.62822], [8.149963, 2.112311, 12.788114], [2.58377, 3.234278, 12.788114], [9.557175, 4.133657, 12.788114], [6.52355, 0.20454, 12.784301], [1.012113, 1.154788, 13.007046], [2.276703, 4.948557, 10.994558], [4.322667, 3.437119, 11.068718], [6.321823, 1.948978, 11.074443], [8.352804, 0.373413, 11.068718], [7.818278, 3.930815, 11.068718], [6.587962, 0.15499, 9.302682], [1.012113, 1.154788, 9.287199], [8.08854, 2.160951, 9.271017], [2.535129, 3.172856, 9.271017], [9.605816, 4.195079, 9.271017], [8.346251, 0.357645, 7.500183], [2.784739, 1.370877, 7.529158], [2.276703, 4.948557, 7.493692], [4.338435, 3.430566, 7.500183], [6.286562, 1.911341, 7.529158], [2.583773, 3.1005, 5.831817], [9.557173, 4.267434, 5.831817], [6.523358, 0.14924, 5.732551], [1.012113, 1.154788, 5.587995], [8.016185, 2.112308, 5.831817], [2.196154, -0.121162, 14.918475], [7.346422, 4.868008, 14.918475], [4.805883, -0.109802, 14.694566], [4.794523, 2.499926, 14.918475], [4.878682, 4.961452, 14.925589], [3.568903, 1.13401, 16.62695], [6.042862, -1.353614, 16.62695], [3.524463, 6.190854, 16.648211], [6.070473, 3.683967, 16.704501], [6.09125, 6.240757, 16.62695], [4.807303, 2.382135, -0.058668], [4.82149, 4.953959, -0.049951], [2.313945, -0.108382, -0.058668], [7.333642, 4.985799, -0.058668], [4.805883, -0.109802, -0.021872], [6.070473, 3.683967, 1.711335], [6.121749, 6.210337, 1.790638], [3.538483, 1.103512, 1.790638], [6.073282, -1.323116, 1.790638], [3.591228, 6.236733, 1.662866], [7.525764, 4.853914, 3.554019], [4.805883, -0.109802, 3.771414], [9.904178, 5.287222, 3.62822], [5.144548, 4.908621, 3.62822], [2.18206, -0.300504, 3.554019], [3.088215, -0.424144, 12.784301], [7.649404, 5.760069, 12.784301], [4.491541, 1.607865, 12.784301], [3.990983, 5.255624, 12.788114], [6.070473, 3.683967, 13.007046], [4.805883, -0.109802, 11.007001], [6.864663, -1.625743, 11.074443], [3.788141, 6.994521, 11.068718], [5.819122, 5.418956, 11.074443], [2.747102, 1.406138, 11.074443], [4.052405, 5.206983, 9.271017], [6.070473, 3.683967, 9.287199], [3.023803, -0.374595, 9.302682], [7.599855, 5.695657, 9.302682], [4.54109, 1.672277, 9.302682], [5.854383, 5.456593, 7.529158], [7.80251, 3.937368, 7.500183], [4.805883, -0.109802, 7.552735], [6.827026, -1.590482, 7.529158], [3.794694, 7.010289, 7.500183], [7.594105, 5.760261, 5.732551], [4.54684, 1.607673, 5.732551], [4.12476, 5.255627, 5.831817], [6.070473, 3.683967, 5.587995], [3.088407, -0.368845, 5.732551]]}, "relaxed_by_dft_angstrom": {"symbols": ["Cu", "Cu", "Cu", "Cu", "Cu", "Cu", "Cu", "Cu", "Cu", "Cu", "Cu", "Cu", "Cu", "Cu", "Cu", "Cu", "Cu", "Cu", "Cu", "Cu", "Cu", "K", "Cu", "Cu", "Cu", "Cu", "Cu", "Cu", "Cu", "Cu", "Cu", "Cu", "Cu", "Cu", "Cu", "Cu", "Cu", "Cu", "Cu", "Cu", "Cu", "Cu", "Cu", "Cu", "Cu", "Cu", "Cu", "Cu", "Cu", "Cu", "Cu", "Cu", "Cu", "Cu", "Cu", "Cu", "Cu", "Cu", "Cu", "Cu", "Cu", "Cu", "Cu", "Cu", "Cu", "Cu", "Cu", "Cu", "Cu", "Cu", "Cu", "Cu", "Cu", "Cu", "Cu", "Cu", "Cu", "Cu", "Cu", "Cu", "Cu", "Cu", "Cu", "Cu", "Cu", "Cu", "Cu", "Cu", "Cu", "Cu", "Cu", "Cu", "Cu", "Cu", "Cu", "Cu", "Cu", "Cu", "Cu", "Cu"], "cell": [[7.587539, -2.52918, 0.0], [2.52918, 7.587539, 0.0], [0.0, 0.0, 18.470154]], "positions": [[7.264173, 2.407309, 14.927154], [2.288771, 2.348488, 14.927154], [2.276703, 4.948557, 14.715148], [9.852174, 5.019446, 14.927154], [7.415301, -0.097166, 14.91802], [8.620479, 3.665642, 16.64971], [3.520466, 3.702293, 16.64971], [6.049959, 1.12868, 16.623745], [1.012113, 1.154788, 16.706954], [8.617978, 1.175614, 16.64971], [9.856173, 4.963346, -0.051234], [7.296541, -0.109335, -0.063508], [7.320274, 2.411308, -0.051234], [2.284772, 2.404589, -0.051234], [2.276703, 4.948557, -0.014507], [1.012113, 1.154788, 1.700588], [8.547831, 1.127789, 1.661853], [8.572654, 3.735788, 1.661853], [3.568291, 3.632146, 1.661853], [6.016995, 1.15791, 1.786939], [2.224629, 2.078597, 3.618968], [2.276703, 4.948557, 3.798159], [4.6108, 2.502113, 3.555517], [7.417798, 0.08528, 3.555517], [6.994282, 2.471451, 3.618968], [8.148273, 2.111264, 12.789132], [2.584816, 3.232588, 12.789132], [9.556129, 4.135346, 12.789132], [6.525833, 0.197726, 12.782635], [1.012113, 1.154788, 13.006943], [2.276703, 4.948557, 10.994499], [4.32124, 3.439532, 11.06832], [6.321493, 1.948228, 11.075723], [8.355217, 0.37484, 11.06832], [7.819705, 3.928402, 11.06832], [6.589938, 0.157937, 9.306023], [1.012113, 1.154788, 9.288366], [8.088856, 2.160297, 9.270488], [2.535783, 3.173171, 9.270488], [9.605162, 4.194763, 9.270488], [8.346534, 0.3586, 7.501081], [2.785292, 1.366985, 7.53562], [2.276703, 4.948557, 7.489327], [4.33748, 3.430849, 7.501081], [6.28267, 1.910789, 7.53562], [2.582532, 3.087904, 5.837641], [9.558413, 4.28003, 5.837641], [6.523254, 0.149759, 5.736623], [1.012113, 1.154788, 5.588705], [8.003589, 2.113548, 5.837641], [2.196465, -0.122438, 14.91802], [7.347699, 4.868319, 14.91802], [4.805883, -0.109802, 14.693033], [4.793246, 2.499616, 14.91802], [4.876772, 4.960625, 14.927154], [3.5674, 1.134275, 16.623745], [6.044365, -1.353879, 16.623745], [3.522968, 6.19232, 16.64971], [6.070473, 3.683967, 16.706954], [6.090986, 6.239254, 16.623745], [4.805415, 2.380856, -0.063508], [4.820671, 4.956626, -0.051234], [2.315224, -0.11027, -0.063508], [7.33553, 4.987078, -0.063508], [4.805883, -0.109802, -0.028105], [6.070473, 3.683967, 1.700588], [6.123951, 6.210024, 1.786939], [3.53817, 1.10131, 1.786939], [6.073595, -1.320914, 1.786939], [3.593114, 6.240145, 1.661853], [7.530145, 4.865822, 3.555517], [4.805883, -0.109802, 3.772108], [9.916316, 5.289337, 3.618968], [5.146663, 4.896483, 3.618968], [2.193967, -0.304885, 3.555517], [3.085932, -0.41733, 12.782635], [7.64259, 5.757786, 12.782635], [4.498355, 1.610148, 12.782635], [3.992672, 5.25667, 12.789132], [6.070473, 3.683967, 13.006943], [4.805883, -0.109802, 11.003597], [6.863913, -1.625413, 11.075723], [3.785728, 6.993094, 11.06832], [5.819452, 5.419706, 11.075723], [2.747852, 1.405808, 11.075723], [4.052089, 5.207637, 9.270488], [6.070473, 3.683967, 9.288366], [3.021827, -0.377541, 9.306023], [7.602802, 5.693681, 9.306023], [4.538143, 1.674253, 9.306023], [5.858275, 5.457146, 7.53562], [7.803465, 3.937085, 7.501081], [4.805883, -0.109802, 7.559761], [6.826473, -1.58659, 7.53562], [3.794411, 7.009334, 7.501081], [7.594624, 5.760365, 5.736623], [4.546321, 1.607569, 5.736623], [4.137356, 5.254386, 5.837641], [6.070473, 3.683967, 5.588705], [3.088511, -0.369364, 5.736623]]}}, {"cell": "Σ5(100) twist boundary with one K", "site": "in place of one Cu, 0.2 Å from site 4, 12 neighbours at 2.78–2.84 Å and the next at 3.41", "energy_from_the_grain_eV": -1.411, "k_mesh": [4, 4, 2], "energy_eV": -658024.9989105223, "stress_GPa": [[-0.8371, 0.0, 0.0], [0.0, -0.8371, -0.0], [0.0, -0.0, -2.045]], "total_site_moment_bohr_magnetons": 0.0, "start_made_by": "relaxation in the learned potential PET-OMat", "start_angstrom": {"symbols": ["Cu", "Cu", "Cu", "Cu", "Cu", "Cu", "Cu", "Cu", "Cu", "Cu", "Cu", "Cu", "Cu", "Cu", "Cu", "Cu", "Cu", "Cu", "Cu", "Cu", "Cu", "Cu", "Cu", "Cu", "Cu", "Cu", "Cu", "Cu", "Cu", "Cu", "Cu", "Cu", "Cu", "Cu", "Cu", "Cu", "Cu", "Cu", "Cu", "Cu", "Cu", "Cu", "Cu", "Cu", "Cu", "Cu", "Cu", "Cu", "Cu", "Cu", "Cu", "Cu", "Cu", "Cu", "Cu", "Cu", "Cu", "Cu", "Cu", "Cu", "Cu", "Cu", "Cu", "Cu", "Cu", "Cu", "Cu", "Cu", "Cu", "Cu", "Cu", "Cu", "Cu", "Cu", "Cu", "Cu", "Cu", "Cu", "Cu", "Cu", "Cu", "Cu", "Cu", "Cu", "Cu", "Cu", "Cu", "Cu", "Cu", "Cu", "Cu", "Cu", "K", "Cu", "Cu", "Cu", "Cu", "Cu", "Cu", "Cu"], "cell": [[7.587539, -2.52918, 0.0], [2.52918, 7.587539, 0.0], [0.0, 0.0, 18.470154]], "positions": [[7.25207, 2.414399, 14.99038], [2.281681, 2.336385, 14.99038], [2.276703, 4.948557, 14.769594], [9.859264, 5.031549, 14.99038], [7.406359, -0.089691, 14.977167], [8.622969, 3.668595, 16.697363], [3.517976, 3.699338, 16.697363], [6.046708, 1.132787, 16.700022], [1.012113, 1.154787, 16.76868], [8.615024, 1.178104, 16.697363], [9.85686, 4.941348, 0.009113], [7.328268, -0.098537, 0.013001], [7.342271, 2.411995, 0.009113], [2.284085, 2.426585, 0.009113], [2.276703, 4.948557, 0.013798], [1.012113, 1.154787, 1.746529], [8.608978, 1.172566, 1.790879], [8.617431, 3.674641, 1.790879], [3.523514, 3.693293, 1.790879], [6.067525, 1.150755, 1.791544], [2.252323, 2.404875, 3.489369], [2.276703, 4.948557, 3.744885], [4.789144, 2.482263, 3.581111], [7.397949, -0.093064, 3.581111], [7.320561, 2.443757, 3.489369], [8.149973, 2.094629, 12.864345], [2.601451, 3.234287, 12.864345], [9.539494, 4.133646, 12.864345], [6.518075, 0.189696, 12.831745], [1.012113, 1.154787, 13.069242], [2.276703, 4.948557, 11.057481], [4.319099, 3.457785, 11.153197], [6.325509, 1.943967, 11.126349], [8.37347, 0.376981, 11.153197], [7.821846, 3.910149, 11.153197], [6.656424, 0.176461, 9.372217], [1.012113, 1.154787, 9.366803], [8.097048, 2.202936, 9.308181], [2.493144, 3.181363, 9.308181], [9.647801, 4.186571, 9.308181], [8.153648, 0.492332, 7.405615], [2.476278, 1.503025, 7.492138], [2.276703, 4.948557, 7.551436], [4.203748, 3.237962, 7.405615], [6.41871, 2.219802, 7.492138], [2.383029, 3.257407, 5.708895], [9.757916, 4.110527, 5.708895], [6.109525, 1.181136, 5.217136], [1.012113, 1.154787, 5.463388], [8.173092, 2.313051, 5.708895], [2.205406, -0.129914, 14.977167], [7.355174, 4.87726, 14.977167], [4.805883, -0.109803, 14.754651], [4.785771, 2.490674, 14.977167], [4.888875, 4.953535, 14.99038], [3.563293, 1.131023, 16.700022], [6.048472, -1.350628, 16.700022], [3.525922, 6.189829, 16.697363], [6.070473, 3.683967, 16.76868], [6.094237, 6.235147, 16.700022], [4.794617, 2.412583, 0.013001], [4.798675, 4.955939, 0.009113], [2.283497, -0.121068, 0.013001], [7.346328, 4.955351, 0.013001], [4.805883, -0.109803, 0.029713], [6.070473, 3.683967, 1.746529], [6.07342, 6.217178, 1.791544], [3.545325, 1.15184, 1.791544], [6.066441, -1.371446, 1.791544], [3.531967, 6.195368, 1.790879], [7.351801, 4.88567, 3.581111], [4.805883, -0.109803, 3.55861], [9.888622, 4.963058, 3.489369], [4.820385, 4.924177, 3.489369], [2.213816, -0.126541, 3.581111], [3.09369, -0.409301, 12.831745], [7.634561, 5.765544, 12.831745], [4.506384, 1.60239, 12.831745], [3.990973, 5.273305, 12.864345], [6.070473, 3.683967, 13.069242], [4.805883, -0.109803, 11.009612], [6.859652, -1.629429, 11.126349], [3.767475, 6.990953, 11.153197], [5.815436, 5.423967, 11.126349], [2.752113, 1.409824, 11.126349], [4.043897, 5.164998, 9.308181], [6.070473, 3.683967, 9.366803], [2.955341, -0.396066, 9.372217], [7.621326, 5.627195, 9.372217], [4.519619, 1.740739, 9.372217], [5.722235, 5.148132, 7.492138], [7.937197, 4.129971, 7.405615], [4.805883, -0.109803, 7.289803], [7.135487, -1.72263, 7.492138], [3.987298, 6.875602, 7.405615], [8.626001, 6.174094, 5.217136], [3.514944, 1.19384, 5.217136], [3.967853, 5.054883, 5.708895], [6.070473, 3.683967, 5.463388], [3.50224, -1.400741, 5.217136]]}, "relaxed_by_dft_angstrom": {"symbols": ["Cu", "Cu", "Cu", "Cu", "Cu", "Cu", "Cu", "Cu", "Cu", "Cu", "Cu", "Cu", "Cu", "Cu", "Cu", "Cu", "Cu", "Cu", "Cu", "Cu", "Cu", "Cu", "Cu", "Cu", "Cu", "Cu", "Cu", "Cu", "Cu", "Cu", "Cu", "Cu", "Cu", "Cu", "Cu", "Cu", "Cu", "Cu", "Cu", "Cu", "Cu", "Cu", "Cu", "Cu", "Cu", "Cu", "Cu", "Cu", "Cu", "Cu", "Cu", "Cu", "Cu", "Cu", "Cu", "Cu", "Cu", "Cu", "Cu", "Cu", "Cu", "Cu", "Cu", "Cu", "Cu", "Cu", "Cu", "Cu", "Cu", "Cu", "Cu", "Cu", "Cu", "Cu", "Cu", "Cu", "Cu", "Cu", "Cu", "Cu", "Cu", "Cu", "Cu", "Cu", "Cu", "Cu", "Cu", "Cu", "Cu", "Cu", "Cu", "Cu", "K", "Cu", "Cu", "Cu", "Cu", "Cu", "Cu", "Cu"], "cell": [[7.587539, -2.52918, 0.0], [2.52918, 7.587539, 0.0], [0.0, 0.0, 18.470154]], "positions": [[7.253058, 2.412599, 14.988805], [2.283481, 2.337373, 14.988805], [2.276703, 4.948557, 14.768283], [9.857464, 5.030561, 14.988805], [7.405761, -0.092144, 14.980381], [8.620618, 3.666972, 16.694599], [3.520327, 3.700962, 16.694599], [6.046288, 1.134647, 16.702019], [1.012113, 1.154787, 16.770906], [8.616647, 1.175753, 16.694599], [9.855807, 4.940367, 0.006463], [7.328904, -0.095269, 0.013044], [7.343252, 2.410942, 0.006463], [2.285138, 2.427567, 0.006463], [2.276703, 4.948557, 0.009205], [1.012113, 1.154787, 1.741066], [8.609827, 1.174421, 1.787813], [8.619286, 3.673792, 1.787813], [3.521659, 3.694141, 1.787813], [6.068035, 1.154146, 1.789616], [2.248954, 2.40825, 3.489075], [2.276703, 4.948557, 3.74509], [4.791438, 2.479079, 3.567473], [7.394765, -0.095358, 3.567473], [7.323935, 2.447126, 3.489075], [8.149136, 2.096672, 12.863598], [2.599408, 3.233451, 12.863598], [9.541537, 4.134483, 12.863598], [6.518894, 0.191059, 12.836586], [1.012113, 1.154787, 13.065571], [2.276703, 4.948557, 11.054964], [4.31562, 3.458155, 11.15475], [6.322114, 1.943962, 11.130688], [8.37384, 0.38046, 11.15475], [7.825326, 3.909779, 11.15475], [6.656387, 0.180304, 9.379605], [1.012113, 1.154787, 9.366897], [8.093779, 2.205104, 9.310884], [2.490976, 3.178094, 9.310884], [9.649969, 4.18984, 9.310884], [8.161825, 0.49332, 7.421723], [2.475948, 1.502618, 7.493275], [2.276703, 4.948557, 7.558976], [4.20276, 3.24614, 7.421723], [6.418303, 2.220132, 7.493275], [2.386847, 3.257537, 5.715907], [9.754098, 4.110396, 5.715907], [6.110926, 1.187727, 5.199748], [1.012113, 1.154787, 5.461751], [8.173223, 2.309233, 5.715907], [2.206004, -0.127461, 14.980381], [7.352721, 4.877858, 14.980381], [4.805883, -0.109803, 14.756185], [4.788224, 2.490076, 14.980381], [4.887887, 4.955335, 14.988805], [3.561433, 1.130602, 16.702019], [6.050332, -1.350208, 16.702019], [3.524298, 6.192181, 16.694599], [6.070473, 3.683967, 16.770906], [6.094658, 6.233287, 16.702019], [4.791349, 2.413218, 0.013044], [4.797693, 4.956992, 0.006463], [2.282862, -0.124337, 0.013044], [7.349597, 4.954715, 0.013044], [4.805883, -0.109803, 0.03218], [6.070473, 3.683967, 1.741066], [6.07291, 6.213788, 1.789616], [3.541934, 1.15235, 1.789616], [6.069831, -1.371955, 1.789616], [3.531119, 6.193513, 1.787813], [7.349507, 4.888854, 3.567473], [4.805883, -0.109803, 3.553195], [9.891991, 4.959684, 3.489075], [4.81701, 4.920808, 3.489075], [2.217001, -0.124247, 3.567473], [3.092871, -0.410664, 12.836586], [7.635924, 5.764725, 12.836586], [4.505021, 1.603209, 12.836586], [3.991809, 5.271262, 12.863598], [6.070473, 3.683967, 13.065571], [4.805883, -0.109803, 11.01588], [6.859648, -1.626034, 11.130688], [3.767105, 6.987473, 11.15475], [5.818832, 5.423971, 11.130688], [2.752118, 1.406428, 11.130688], [4.047166, 5.16283, 9.310884], [6.070473, 3.683967, 9.366897], [2.955378, -0.399909, 9.379605], [7.625169, 5.627232, 9.379605], [4.515776, 1.740702, 9.379605], [5.722642, 5.147802, 7.493275], [7.938185, 4.121794, 7.421723], [4.805883, -0.109803, 7.277395], [7.135817, -1.722223, 7.493275], [3.97912, 6.874614, 7.421723], [8.632592, 6.172693, 5.199748], [3.508353, 1.195241, 5.199748], [3.967723, 5.058701, 5.715907], [6.070473, 3.683967, 5.461751], [3.500839, -1.407332, 5.199748]]}}], "run_times": ["r²SCAN equation of state in the DFT code (1 atoms): 16 s on 16 vCPUs (Intel Xeon).", "vibrations with the learned potential PET-OMat (108 atoms): 66 s on 16 vCPUs (Intel Xeon).", "search for sites, and vibrations, with the learned potential PET-OMat, 4 runs (88 to 108 atoms): 107 to 449 s each on 16 vCPUs (AMD EPYC, Intel Xeon).", "r²SCAN relaxation, 16 runs (88 to 108 atoms): 35 to 964 s each on 16 vCPUs (AMD EPYC, Intel Xeon).", "search for the boundary's structure with the learned potential PET-OMat, 3 runs (88 to 100 atoms): 44 to 54 s each on 16 vCPUs (Intel Xeon)."]}